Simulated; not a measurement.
{"series": "On fluorides and fluorinated surfaces, a metal atom takes as many acac as its valence", "what_changes": "the surface", "about": "These values are gathered from the members' own records, and the series may have further members that aren't given here. A pair of members is compared in the methods that have both. The methods disagree on it if two put it in opposite orders, each by more than any stated margin, and it's otherwise too close to tell if one is within that margin. Signs are counted likewise. A percentage is null where the mean size is within the margin. Agreement between methods doesn't show that they're right.", "quantities": [{"quantity": "the energy to take up the last ligand from its acid, in eV", "methods_and_checks": ["A model of a step in thermal atomic layer etching. Materials and reagents are varied systematically, so this pair needn't be a known or workable etch. Each value is the energy of its equation's right side less the left, so a large positive one is a very unfavourable step. What isn't in square brackets is a gas. Each gas is the one written molecule, though some would condense or form dimers, as those of Al and Ga do strongly. Plane-wave PAW DFT, with no zero-point terms. Learned potentials proposed the structures, r²SCAN+rVV10 converged them, and any other method is a single point on those. RPBE has no dispersion term, so can put a state that dispersion binds, as it does a large adsorbed molecule, far too high. This sort missed our check against the temperatures at which chlorosilanes and TiCl₄ begin to etch fluoride powders, which tests only an order. Over 17 cases, the energy of an atom's whole removal from one flat face in r²SCAN+rVV10 put 28 of 38 like pairs (74%) in the measured order, where the mark was 75% and chance gives 50%. Those cases rest on seven slabs, and no other ligand or sort of surface was tested. With two or more ligands on the atom, one search alone can miss a far lower form. "], "members": [{"member": "BaF₂(111)", "note": "[Ba with 1 acac] + Hacac → [Ba with 2 acac] + HF. acac is acetylacetonate.", "r²SCAN+rVV10": 0.14, "HSE06-D3(BJ)": 0.09, "rev-vdW-DF2": 0.26, "RPBE": 1.13, "ωB97M-V": 0.02}, {"member": "CaF₂(111)", "note": "[Ca with 1 acac] + Hacac → [Ca with 2 acac] + HF. acac is acetylacetonate. Its own record lists a doubt.", "r²SCAN+rVV10": 0.36, "HSE06-D3(BJ)": 0.28, "rev-vdW-DF2": 0.5, "RPBE": 1.33, "ωB97M-V": 0.29}, {"member": "CdF₂(111)", "note": "[Cd with 1 acac] + Hacac → [Cd with 2 acac] + HF. acac is acetylacetonate.", "r²SCAN+rVV10": 0.1, "HSE06-D3(BJ)": 0.06, "RPBE": 1.02, "ωB97M-V": 0.04}, {"member": "CoF₂(110)", "note": "[Co with 1 acac] + Hacac → [Co with 2 acac] + HF. With 2 acac, a form with a ligand on a neighbouring atom may lie lower. With 2 acac, 1 of the surface's own F has gone to a new site, and that state's energy includes this, on which the methods can differ much. acac is acetylacetonate. HSE06-D3(BJ), RPBE and rev-vdW-DF2 are less sure here.", "r²SCAN+rVV10": -0.27, "HSE06-D3(BJ)": -0.05, "rev-vdW-DF2": -0.18, "RPBE": 1.3}, {"member": "CrF₃(01-12) at its fivefold site", "note": "[Cr with 2 acac] + Hacac → [Cr with 3 acac] + HF. With 2 acac, 1 of the surface's own F has gone to a new site, and that state's energy includes this, on which the methods can differ much. With 3 acac, 1 of the surface's own F has gone to a new site, and that state's energy includes this, on which the methods can differ much. acac is acetylacetonate. By a learned potential, the surface with 2 acac on its Cr atom and 2 F fewer is metastable by about 1.2 eV. HSE06-D3(BJ) and rev-vdW-DF2 are less sure here. Its own record lists a doubt.", "HSE06-D3(BJ)": 1.15, "rev-vdW-DF2": 0.67}, {"member": "FeF₃(01-12) at its fivefold site", "note": "[Fe with 2 acac] + Hacac → [Fe with 3 acac] + HF. With 3 acac, the Fe atom has moved 6.5 Å from its site, and is already partly removed. acac is acetylacetonate. By a learned potential, the surface with 2 acac on its Fe atom and 2 F fewer is metastable by about 1.1 eV. HSE06-D3(BJ) is less sure here. Its own record lists a doubt.", "RPBE": 1.13}, {"member": "GaF₃(01-12) at its fivefold site", "note": "[Ga with 2 acac] + Hacac → [Ga with 3 acac] + HF. acac is acetylacetonate. By a learned potential, the surface with 3 acac on its Ga atom and 3 F fewer is metastable by about 2.9 eV.", "r²SCAN+rVV10": 1.12, "HSE06-D3(BJ)": 1.07, "rev-vdW-DF2": 0.93, "RPBE": 1.57}, {"member": "GaF₃(01-12) at its sixfold site", "note": "[Ga with 2 acac] + Hacac → [Ga with 3 acac] + HF. With 3 acac, the Ga atom has moved 2.1 Å from its site, and is already partly removed. acac is acetylacetonate. By a learned potential, the surface with 3 acac on its Ga atom and 3 F fewer is metastable by about 2.1 eV. Its own record lists a doubt.", "r²SCAN+rVV10": 1.12, "HSE06-D3(BJ)": 0.9, "rev-vdW-DF2": 1.06, "RPBE": 1.37, "ωB97M-V": 0.99}, {"member": "GaF₃(01-12) with one added GaF₃ unit", "note": "[Ga with 2 acac] + Hacac → [Ga with 3 acac] + HF. acac is acetylacetonate.", "r²SCAN+rVV10": -0.13, "HSE06-D3(BJ)": 0.01, "rev-vdW-DF2": 0.15, "RPBE": 1.48, "ωB97M-V": -0.27}, {"member": "HfF₄(-111)", "note": "[Hf with 3 acac] + Hacac → [Hf with 4 acac] + HF. With 4 acac, 1 of the surface's own F has gone to a new site, and that state's energy includes this, on which the methods can differ much. acac is acetylacetonate. By a learned potential, the surface with 4 acac on its Hf atom and 4 F fewer is metastable by about 0.7 eV. This slab ends otherwise than ZrF₄'s of the same face, with two terminal F on the site for one, so their difference isn't the element's. Its own record lists a doubt.", "r²SCAN+rVV10": 0.54, "HSE06-D3(BJ)": 0.69, "RPBE": 2.16, "ωB97M-V": 0.35}, {"member": "HfF₄(100)", "note": "[Hf with 3 acac] + Hacac → [Hf with 4 acac] + HF. With 4 acac, the Hf atom has moved 2.8 Å from its site, and is already partly removed. acac is acetylacetonate. By a learned potential, the surface with 4 acac on its Hf atom and 4 F fewer is metastable by about 1.5 eV. Its own record lists a doubt.", "r²SCAN+rVV10": 0.9, "HSE06-D3(BJ)": 0.95, "rev-vdW-DF2": 0.74, "RPBE": 1.5, "ωB97M-V": 0.71}, {"member": "HfF₄(100) with one added HfF₄ unit", "note": "[Hf with 3 acac] + Hacac → [Hf with 4 acac] + HF. It starts from a rebuilt surface, 0.09 eV below the prepared one in r²SCAN+rVV10, in which the Hf atom has 6 F as neighbours. HSE06-D3(BJ), rev-vdW-DF2 and above all RPBE put the prepared surface below the rebuilt one, which shifts their values wherever only one side is rebuilt. With 4 acac, the Hf atom has moved 2.2 Å from its place in the rebuilt surface, and is already partly removed. acac is acetylacetonate. By a learned potential, the surface with 3 acac on its Hf atom and 3 F fewer is metastable by about 0.3 eV. Its own record lists a doubt.", "r²SCAN+rVV10": 0.46, "HSE06-D3(BJ)": 0.48, "rev-vdW-DF2": 0.5}, {"member": "InF₃(01-12)", "note": "[In with 2 acac] + Hacac → [In with 3 acac] + HF. With 2 acac, 1 of the surface's own F has gone to a new site, and that state's energy includes this, on which the methods can differ much. With 3 acac, 2 of the surface's own F have gone to new sites, and that state's energy includes this, on which the methods can differ much. acac is acetylacetonate. By a learned potential, the surface with 3 acac on its In atom and 3 F fewer is metastable by about 0.8 eV. Its own record lists a doubt.", "r²SCAN+rVV10": 0.65, "HSE06-D3(BJ)": 0.61, "rev-vdW-DF2": 0.59, "RPBE": 1.23, "ωB97M-V": 0.48}, {"member": "LaF₃(0001)", "note": "[La with 2 acac] + Hacac → [La with 3 acac] + HF. acac is acetylacetonate. By a learned potential, the surface with 3 acac on its La atom and 3 F fewer is metastable by about 0.9 eV.", "HSE06-D3(BJ)": 0.58, "rev-vdW-DF2": 0.61, "RPBE": 1.91, "ωB97M-V": 0.36}, {"member": "LiF(100)", "note": "[surface] + Hacac → [Li with 1 acac] + HF. acac is acetylacetonate.", "r²SCAN+rVV10": 1.04, "HSE06-D3(BJ)": 0.81, "RPBE": 1.38, "ωB97M-V": 0.94}, {"member": "MgF₂(110)", "note": "[Mg with 1 acac] + Hacac → [Mg with 2 acac] + HF. acac is acetylacetonate. By a learned potential, the surface with 2 acac on its Mg atom and 2 F fewer is metastable by about 1.1 eV.", "r²SCAN+rVV10": 0.22, "HSE06-D3(BJ)": 0.22, "rev-vdW-DF2": 0.3, "RPBE": 1.34, "ωB97M-V": 0.08}, {"member": "NiF₂(110)", "note": "[Ni with 1 acac] + Hacac → [Ni with 2 acac] + HF. With 2 acac, a form with a ligand on a neighbouring atom may lie lower. acac is acetylacetonate. rev-vdW-DF2 is less sure here.", "r²SCAN+rVV10": -0.28, "HSE06-D3(BJ)": 0.02, "rev-vdW-DF2": -0.19, "RPBE": 1.45}, {"member": "ScF₃(100) at its fivefold site", "note": "[Sc with 2 acac] + Hacac → [Sc with 3 acac] + HF. With 3 acac, the Sc atom has moved 3.4 Å from its site, and is already partly removed. acac is acetylacetonate. By a learned potential, the surface with 3 acac on its Sc atom and 3 F fewer is metastable by about 2.7 eV. Its own record lists a doubt.", "r²SCAN+rVV10": 1.13, "HSE06-D3(BJ)": 1.21, "rev-vdW-DF2": 1.13, "RPBE": 1.92, "ωB97M-V": 1.06}, {"member": "ScF₃(100) at its sixfold site", "note": "[Sc with 2 acac] + Hacac → [Sc with 3 acac] + HF. acac is acetylacetonate. By a learned potential, the surface with 3 acac on its Sc atom and 3 F fewer is metastable by about 1.4 eV. Its own record lists a doubt.", "r²SCAN+rVV10": 0.76, "rev-vdW-DF2": 0.93, "RPBE": 2.15, "ωB97M-V": 0.63}, {"member": "SnF₄(001)", "note": "[Sn with 3 acac] + Hacac → [Sn with 4 acac] + HF. With 3 acac, the Sn atom has moved 4.6 Å from its site, and is already partly removed. On the surface SnC₂₀H₂₈O₈ is held as a cation, with a Bader charge of +0.8. With 4 acac, the Sn atom has moved 4.7 Å from its site, and is already partly removed. acac is acetylacetonate. By a learned potential, the surface with 3 acac on its Sn atom and 3 F fewer is metastable by about 0.8 eV. Its own record lists a doubt.", "r²SCAN+rVV10": -0.03, "HSE06-D3(BJ)": 0.1, "rev-vdW-DF2": 0.02, "RPBE": 1.43, "ωB97M-V": -0.2}, {"member": "SrF₂(111)", "note": "[Sr with 1 acac] + Hacac → [Sr with 2 acac] + HF. acac is acetylacetonate. Its own record lists a doubt.", "r²SCAN+rVV10": 0.2, "HSE06-D3(BJ)": 0.19, "rev-vdW-DF2": 0.38, "RPBE": 1.41, "ωB97M-V": 0.13}, {"member": "YF₃(010)", "note": "[Y with 2 acac] + Hacac → [Y with 3 acac] + HF. acac is acetylacetonate. By a learned potential, the surface with 3 acac on its Y atom and 3 F fewer is metastable by about 0.6 eV.", "r²SCAN+rVV10": 0.43, "HSE06-D3(BJ)": 0.48, "rev-vdW-DF2": 0.65, "RPBE": 2.0, "ωB97M-V": 0.29}, {"member": "YF₃(010) with one added YF₃ unit", "note": "[Y with 2 acac] + Hacac → [Y with 3 acac] + HF. acac is acetylacetonate.", "r²SCAN+rVV10": 0.07, "HSE06-D3(BJ)": 0.12, "rev-vdW-DF2": 0.26, "ωB97M-V": -0.06}, {"member": "ZnF₂(101)", "note": "[Zn with 1 acac] + Hacac → [Zn with 2 acac] + HF. acac is acetylacetonate. By a learned potential, the surface with 2 acac on its Zn atom and 2 F fewer is metastable by about 0.4 eV.", "r²SCAN+rVV10": -0.22, "HSE06-D3(BJ)": -0.14, "rev-vdW-DF2": -0.08, "RPBE": 1.06, "ωB97M-V": -0.29}, {"member": "ZnF₂(110)", "note": "[Zn with 1 acac] + Hacac → [Zn with 2 acac] + HF. With 2 acac, 1 of the surface's own F has gone to a new site, and that state's energy includes this, on which the methods can differ much. acac is acetylacetonate.", "r²SCAN+rVV10": -0.13, "HSE06-D3(BJ)": 0.02, "rev-vdW-DF2": 0.01, "ωB97M-V": -0.19}, {"member": "ZnF₂(110) with one added ZnF₂ unit", "note": "[Zn with 1 acac] + Hacac → [Zn with 2 acac] + HF. With 2 acac, the Zn atom has moved 3.0 Å from its site. acac is acetylacetonate.", "HSE06-D3(BJ)": -0.4, "rev-vdW-DF2": -0.27, "RPBE": 0.93}, {"member": "amorphous AlF₃", "note": "No reliable value was found."}, {"member": "amorphous AlOF", "note": "No reliable value was found."}, {"member": "amorphous Al₂O₃ with 7.2 F per nm²", "note": "[Al with 2 acac] + Hacac → [Al with 3 acac] + HF. With 2 acac, the Al atom has moved 2.8 Å from its site. With 3 acac, the Al atom has moved 2.9 Å from its site. acac is acetylacetonate. The whole face can rebuild to a lower form. Its own record lists a doubt.", "r²SCAN+rVV10": 0.66, "rev-vdW-DF2": 0.86, "ωB97M-V": 0.44}, {"member": "amorphous GaF₃", "note": "[Ga with 2 acac] + Hacac → [Ga with 3 acac] + HF. acac is acetylacetonate. By a learned potential, the surface with 2 acac on its Ga atom and 2 F fewer is metastable by about 0.3 eV. Its own record lists a doubt.", "HSE06-D3(BJ)": 0.15, "rev-vdW-DF2": 0.19, "RPBE": 1.27, "ωB97M-V": 0.02}, {"member": "amorphous HfF₄", "note": "[Hf with 3 acac] + Hacac → [Hf with 4 acac] + HF. With 3 acac, 2 of the surface's own F have gone to new sites, and that state's energy includes this, on which the methods can differ much. With 4 acac, the Hf atom has moved 3.8 Å from its site, and is already partly removed. acac is acetylacetonate. By a learned potential, the surface with 3 acac on its Hf atom and 3 F fewer is metastable by about 0.4 eV. Its own record lists a doubt.", "r²SCAN+rVV10": 0.77, "HSE06-D3(BJ)": 0.66, "rev-vdW-DF2": 0.64, "RPBE": 0.97}, {"member": "amorphous HfOF₂", "note": "[Hf with 3 acac] + Hacac → [Hf with 4 acac] + HF. It starts from a rebuilt surface, 0.24 eV below the prepared one in r²SCAN+rVV10, in which the Hf atom has moved 2.1 Å and has 6 F and 1 O as neighbours. With 3 acac, the Hf atom has moved 2.0 Å from its place in the rebuilt surface. With 4 acac, the Hf atom has moved 2.7 Å from its place in the rebuilt surface. acac is acetylacetonate. By a learned potential, the surface with 4 acac on its Hf atom and 4 F fewer is metastable by about 0.5 eV. Its own record lists a doubt.", "r²SCAN+rVV10": 0.68, "HSE06-D3(BJ)": 0.77, "RPBE": 2.52, "ωB97M-V": 0.63}, {"member": "amorphous HfO₂ with 6.7 F per nm²", "note": "[Hf with 3 acac] + Hacac → [Hf with 4 acac] + HF. It starts from a rebuilt surface, 0.21 eV below the prepared one in r²SCAN+rVV10, in which the Hf atom has 5 F and 1 O as neighbours. An O and an F beside that atom have traded sites. With 3 acac, 1 of the surface's own O has changed site. That state's energy includes this, on which the methods can differ much. With 4 acac, 1 of the surface's own O has changed site. That state's energy includes this, on which the methods can differ much. acac is acetylacetonate. The whole face can rebuild to a lower form. Its own record lists a doubt.", "HSE06-D3(BJ)": 0.67, "rev-vdW-DF2": 0.88, "RPBE": 2.29}, {"member": "amorphous ZrF₄", "note": "No reliable value was found."}, {"member": "fluorinated anatase TiO₂(101), with 10.3 F per nm²", "note": "[Ti with 3 acac] + Hacac → [Ti with 4 acac] + HF. With 3 acac, 1 of the surface's own O has changed site. That state's energy includes this, on which the methods can differ much. With 3 acac, the Ti atom has moved 2.8 Å from its site, and is already partly removed. With 4 acac, 1 of the surface's own O has changed site. That state's energy includes this, on which the methods can differ much. With 4 acac, the Ti atom has moved 3.0 Å from its site, and is already partly removed. acac is acetylacetonate. Its own record lists a doubt.", "HSE06-D3(BJ)": 0.7, "rev-vdW-DF2": 0.74, "RPBE": 2.36, "ωB97M-V": 0.49}, {"member": "fluorinated bixbyite In₂O₃(111), with 3.4 F per nm²", "note": "[In with 2 acac] + Hacac → [In with 3 acac] + HF. With 2 acac, 2 of the surface's own F have gone to new sites, and that state's energy includes this, on which the methods can differ much. With 3 acac, 3 of the surface's own F have gone to new sites, and that state's energy includes this, on which the methods can differ much. acac is acetylacetonate. By a learned potential, the surface with 3 acac on its In atom and 3 F fewer is metastable by about 1.6 eV.", "r²SCAN+rVV10": 0.58, "HSE06-D3(BJ)": 0.5, "rev-vdW-DF2": 0.76, "ωB97M-V": 0.43}, {"member": "fluorinated bixbyite Y₂O₃(111), with 3.1 F per nm²", "note": "No reliable value was found."}, {"member": "fluorinated monoclinic HfO₂(-111), with 18.3 F per nm²", "note": "[Hf with 3 acac] + Hacac → [Hf with 4 acac] + HF. It starts from a rebuilt surface, 1.19 eV below the prepared one in r²SCAN+rVV10, in which the Hf atom has already come out onto the surface, 6.3 Å from its site, and has 6 F as neighbours. An O and an F have also traded sites 8 Å from that atom, which gives 0.2 eV of that gain. With 3 acac, 1 of the surface's own O has changed site. That state's energy includes this, on which the methods can differ much. With 3 acac, the Hf atom has moved 6.4 Å from its place in the rebuilt surface. With 4 acac, 1 of the surface's own O has changed site. That state's energy includes this, on which the methods can differ much. With 4 acac, the Hf atom has moved 6.4 Å from its place in the rebuilt surface. acac is acetylacetonate. By a learned potential, the surface with 4 acac on its Hf atom and 4 F fewer is metastable by about 0.4 eV. The whole face can rebuild to a lower form. Its own record lists a doubt.", "r²SCAN+rVV10": 0.69, "HSE06-D3(BJ)": 0.71, "RPBE": 2.21, "ωB97M-V": 0.48}, {"member": "fluorinated monoclinic ZrO₂(-111), with 18.0 F per nm²", "note": "[Zr with 3 acac] + Hacac → [Zr with 4 acac] + HF. It starts from a rebuilt surface, 0.85 eV below the prepared one in r²SCAN+rVV10, in which the Zr atom has already come out onto the surface, 6.4 Å from its site, and has 6 F as neighbours. An O and an F have also traded sites 8 Å from that atom, which gives 0.2 eV of that gain. With 3 acac, 1 of the surface's own O has changed site. That state's energy includes this, on which the methods can differ much. With 3 acac, the Zr atom has moved 6.5 Å from its place in the rebuilt surface. With 4 acac, 1 of the surface's own O has changed site. That state's energy includes this, on which the methods can differ much. With 4 acac, the Zr atom has moved 6.4 Å from its place in the rebuilt surface. acac is acetylacetonate. By a learned potential, the surface with 4 acac on its Zr atom and 4 F fewer is metastable by about 0.5 eV. The whole face can rebuild to a lower form. Its own record lists a doubt.", "r²SCAN+rVV10": 0.65, "HSE06-D3(BJ)": 0.68, "RPBE": 2.14, "ωB97M-V": 0.48}, {"member": "fluorinated rutile SnO₂(110), with 9.3 F per nm²", "note": "[Sn with 3 acac] + Hacac → [Sn with 4 acac] + HF. With 3 acac, 2 of the surface's own O have changed site. That state's energy includes this, on which the methods can differ much. With 3 acac, the Sn atom has moved 6.3 Å from its site, and is already partly removed. With 4 acac, 2 of the surface's own O have changed site. That state's energy includes this, on which the methods can differ much. With 4 acac, the Sn atom has moved 6.3 Å from its site, and is already partly removed. acac is acetylacetonate. By a learned potential, the surface with 3 acac on its Sn atom and 3 F fewer is metastable by about 0.4 eV. Its own record lists a doubt.", "r²SCAN+rVV10": 0.87, "HSE06-D3(BJ)": 0.77, "rev-vdW-DF2": 0.95}, {"member": "fluorinated wurtzite ZnO(10-10), with 11.9 F per nm²", "note": "[Zn with 1 acac] + Hacac → [Zn with 2 acac] + HF. With 1 acac, 1 of the surface's own O has changed site. That state's energy includes this, on which the methods can differ much. With 2 acac, 1 of the surface's own F has gone to a new site, and that state's energy includes this, on which the methods can differ much. acac is acetylacetonate. The whole face can rebuild to a lower form. Its own record lists a doubt.", "r²SCAN+rVV10": -0.19, "HSE06-D3(BJ)": -0.1, "rev-vdW-DF2": 0.15, "RPBE": 1.6}, {"member": "fluorinated α-Al₂O₃(0001), with 10.2 F per nm²", "note": "[Al with 2 acac] + Hacac → [Al with 3 acac] + HF. It starts from a rebuilt surface, 0.97 eV below the prepared one in r²SCAN+rVV10, in which the Al atom has moved 5.5 Å and has 3 F and 3 O as neighbours. With 3 acac, 1 of the surface's own F has gone to a new site, and that state's energy includes this, on which the methods can differ much. acac is acetylacetonate. By a learned potential, the surface with 3 acac on its Al atom and 3 F fewer is metastable by about 0.5 eV. Its own record lists a doubt.", "r²SCAN+rVV10": 0.17, "rev-vdW-DF2": 0.29, "RPBE": 1.71, "ωB97M-V": -0.07}, {"member": "fluorinated α-Al₂O₃(0001), with 15.3 F per nm²", "note": "[Al with 2 acac] + Hacac → [Al with 3 acac] + HF. With 2 acac, the Al atom has moved 3.1 Å from its site, and is already partly removed. With 3 acac, the Al atom has moved 5.3 Å from its site, and is already partly removed. acac is acetylacetonate. By a learned potential, the surface with 3 acac on its Al atom and 3 F fewer is metastable by about 0.7 eV. Its own record lists a doubt.", "rev-vdW-DF2": 0.6, "ωB97M-V": 0.43}, {"member": "fluorinated β-Ga₂O₃(010), with 11.6 F per nm²", "note": "No reliable value was found."}, {"member": "α-AlF₃(01-12) at its fivefold site", "note": "[Al with 2 acac] + Hacac → [Al with 3 acac] + HF. With 3 acac, the Al atom has moved 2.3 Å from its site, and is already partly removed. acac is acetylacetonate. By a learned potential, the surface with 3 acac on its Al atom and 3 F fewer is metastable by about 2.1 eV. Its own record lists a doubt.", "r²SCAN+rVV10": 1.33, "rev-vdW-DF2": 1.18, "ωB97M-V": 1.23}, {"member": "α-AlF₃(01-12) at its sixfold site", "note": "[Al with 2 acac] + Hacac → [Al with 3 acac] + HF. acac is acetylacetonate. By a learned potential, the surface with 3 acac on its Al atom and 3 F fewer is metastable by about 1.8 eV. Its own record lists a doubt.", "r²SCAN+rVV10": 0.87, "HSE06-D3(BJ)": 0.68, "RPBE": 1.19}, {"member": "α-AlF₃(01-12) with one added AlF₃ unit", "note": "[Al with 2 acac] + Hacac → [Al with 3 acac] + HF. With 3 acac, the Al atom has moved 2.0 Å from its site. acac is acetylacetonate. By a learned potential, the surface with 3 acac on its Al atom and 3 F fewer is metastable by about 0.8 eV.", "r²SCAN+rVV10": -0.24, "rev-vdW-DF2": -0.04, "ωB97M-V": -0.43}, {"member": "α-AlF₃(11-20)", "note": "[Al with 2 acac] + Hacac → [Al with 3 acac] + HF. acac is acetylacetonate. By a learned potential, the surface with 3 acac on its Al atom and 3 F fewer is metastable by about 1.5 eV.", "HSE06-D3(BJ)": 0.5, "rev-vdW-DF2": 0.52, "RPBE": 1.99, "ωB97M-V": 0.19}, {"member": "β-PbF₂(111)", "note": "[Pb with 1 acac] + Hacac → [Pb with 2 acac] + HF. With 1 acac, 1 of the surface's own F has gone to a new site, and that state's energy includes this, on which the methods can differ much. With 2 acac, 1 of the surface's own F has gone to a new site, and that state's energy includes this, on which the methods can differ much. acac is acetylacetonate. With a first anionic ligand this site rebuilds locally, which in three cases gained only 0.1 to 0.2 eV in r²SCAN+rVV10. The other methods probably differ mostly over that, and not over the exchange. The vacancy rebuilds likewise. The whole face can rebuild to a lower form. Its own record lists a doubt.", "r²SCAN+rVV10": -0.02, "HSE06-D3(BJ)": -0.14, "rev-vdW-DF2": 0.03, "ωB97M-V": -0.14}, {"member": "β-ZrF₄(-111)", "note": "[Zr with 3 acac] + Hacac → [Zr with 4 acac] + HF. With 3 acac, the Zr atom has moved 3.1 Å from its site, and is already partly removed. With 4 acac, the Zr atom has moved 2.6 Å from its site, and is already partly removed. acac is acetylacetonate. By a learned potential, the surface with 4 acac on its Zr atom and 4 F fewer is metastable by about 0.5 eV.", "r²SCAN+rVV10": 0.46, "HSE06-D3(BJ)": 0.54, "rev-vdW-DF2": 0.63, "RPBE": 2.27, "ωB97M-V": 0.28}, {"member": "β-ZrF₄(100)", "note": "[Zr with 3 acac] + Hacac → [Zr with 4 acac] + HF. With 4 acac, the Zr atom has moved 2.8 Å from its site, and is already partly removed. acac is acetylacetonate. By a learned potential, the surface with 4 acac on its Zr atom and 4 F fewer is metastable by about 1.0 eV. Its own record lists a doubt.", "rev-vdW-DF2": 0.63, "RPBE": 1.35, "ωB97M-V": 0.64}, {"member": "β-ZrF₄(100) with one added ZrF₄ unit", "note": "[Zr with 3 acac] + Hacac → [Zr with 4 acac] + HF. It starts from a rebuilt surface, 0.06 eV below the prepared one in r²SCAN+rVV10, in which the Zr atom has 6 F as neighbours. HSE06-D3(BJ), rev-vdW-DF2 and above all RPBE put the prepared surface below the rebuilt one, which shifts their values wherever only one side is rebuilt. With 4 acac, the Zr atom has moved 2.2 Å from its place in the rebuilt surface, and is already partly removed. acac is acetylacetonate. By a learned potential, the surface with 3 acac on its Zr atom and 3 F fewer is metastable by about 0.3 eV. Its own record lists a doubt.", "r²SCAN+rVV10": 0.41, "HSE06-D3(BJ)": 0.46, "rev-vdW-DF2": 0.46}]}, {"quantity": "the energy for the atom to leave with its ligands, in eV", "methods_and_checks": ["A model of a step in thermal atomic layer etching. Materials and reagents are varied systematically, so this pair needn't be a known or workable etch. Each value is the energy of its equation's right side less the left, so a large positive one is a very unfavourable step. What isn't in square brackets is a gas. Each gas is the one written molecule, though some would condense or form dimers, as those of Al and Ga do strongly. Plane-wave PAW DFT, with no zero-point terms. Learned potentials proposed the structures, r²SCAN+rVV10 converged them, and any other method is a single point on those. RPBE has no dispersion term, so can put a state that dispersion binds, as it does a large adsorbed molecule, far too high. This sort missed our check against the temperatures at which chlorosilanes and TiCl₄ begin to etch fluoride powders, which tests only an order. Over 17 cases, the energy of an atom's whole removal from one flat face in r²SCAN+rVV10 put 28 of 38 like pairs (74%) in the measured order, where the mark was 75% and chance gives 50%. Those cases rest on seven slabs, and no other ligand or sort of surface was tested. With two or more ligands on the atom, one search alone can miss a far lower form. "], "members": [{"member": "BaF₂(111)", "note": "[Ba with 2 acac] → [vacancy] + Ba(acac)₂.", "r²SCAN+rVV10": 5.14, "HSE06-D3(BJ)": 5.02, "rev-vdW-DF2": 4.53, "RPBE": 1.93, "ωB97M-V": 5.31}, {"member": "CaF₂(111)", "note": "[Ca with 2 acac] → [vacancy] + Ca(acac)₂. Its own record lists a doubt.", "r²SCAN+rVV10": 4.53, "HSE06-D3(BJ)": 4.58, "rev-vdW-DF2": 3.86, "RPBE": 1.49, "ωB97M-V": 4.61}, {"member": "CdF₂(111)", "note": "[Cd with 2 acac] → [vacancy] + Cd(acac)₂.", "r²SCAN+rVV10": 3.9, "HSE06-D3(BJ)": 3.4, "rev-vdW-DF2": 2.85, "RPBE": -0.12, "ωB97M-V": 3.81}, {"member": "CoF₂(110)", "note": "[Co with 2 acac] → [vacancy] + Co(acac)₂. With 2 acac, a form with a ligand on a neighbouring atom may lie lower. With 2 acac, 1 of the surface's own F has gone to a new site, and that state's energy includes this, on which the methods can differ much. In r²SCAN+rVV10 another spin of Co(acac)₂ lies within 0.3 eV, which the other methods didn't calculate and may prefer. In r²SCAN+rVV10 the vacancy can heal by 0.5 eV. HSE06-D3(BJ), RPBE and rev-vdW-DF2 are less sure here.", "r²SCAN+rVV10": 3.79, "HSE06-D3(BJ)": 3.23, "rev-vdW-DF2": 2.75, "RPBE": -0.62}, {"member": "CrF₃(01-12) at its fivefold site", "note": "[Cr with 3 acac] → [vacancy] + Cr(acac)₃. With 3 acac, 1 of the surface's own F has gone to a new site, and that state's energy includes this, on which the methods can differ much. In r²SCAN+rVV10 the vacancy can heal by 1.5 eV. HSE06-D3(BJ) and rev-vdW-DF2 are less sure here. Its own record lists a doubt. ", "r²SCAN+rVV10": 5.29, "HSE06-D3(BJ)": 3.9, "rev-vdW-DF2": 3.9, "RPBE": -1.21}, {"member": "FeF₃(01-12) at its fivefold site", "note": "[Fe with 3 acac] → [vacancy] + Fe(acac)₃. With 3 acac, the Fe atom has moved 6.5 Å from its site, and is already partly removed. In r²SCAN+rVV10 another spin of Fe(acac)₃ lies within 0.3 eV, which the other methods didn't calculate and may prefer. By a learned potential, the surface with 3 acac on its Fe atom and 3 F fewer is metastable by about 1.0 eV. In r²SCAN+rVV10 the vacancy can heal by 0.5 eV. HSE06-D3(BJ) is less sure here. Its own record lists a doubt.", "r²SCAN+rVV10": 3.45, "HSE06-D3(BJ)": 2.72, "rev-vdW-DF2": 2.68}, {"member": "GaF₃(01-12) at its fivefold site", "note": "[Ga with 3 acac] → [vacancy] + Ga(acac)₃. By a learned potential, the surface with 3 acac on its Ga atom and 3 F fewer is metastable by about 2.9 eV. In r²SCAN+rVV10 the vacancy can heal by 1.1 eV.", "r²SCAN+rVV10": 3.5, "HSE06-D3(BJ)": 2.87, "rev-vdW-DF2": 2.54, "RPBE": -1.18, "ωB97M-V": 3.58}, {"member": "GaF₃(01-12) at its sixfold site", "note": "[Ga with 3 acac] → [vacancy] + Ga(acac)₃. With 3 acac, the Ga atom has moved 2.1 Å from its site, and is already partly removed. By a learned potential, the surface with 3 acac on its Ga atom and 3 F fewer is metastable by about 2.1 eV. In r²SCAN+rVV10 the vacancy can heal by 1.0 eV. Its own record lists a doubt.", "r²SCAN+rVV10": 3.97, "HSE06-D3(BJ)": 3.46, "rev-vdW-DF2": 2.86, "RPBE": -0.65, "ωB97M-V": 3.92}, {"member": "GaF₃(01-12) with one added GaF₃ unit", "note": "[Ga with 3 acac] → [vacancy] + Ga(acac)₃.", "r²SCAN+rVV10": 3.5, "HSE06-D3(BJ)": 3.04, "rev-vdW-DF2": 2.62, "RPBE": -0.53, "ωB97M-V": 3.55}, {"member": "HfF₄(-111)", "note": "[Hf with 4 acac] → [vacancy] + Hf(acac)₄. With 4 acac, 1 of the surface's own F has gone to a new site, and that state's energy includes this, on which the methods can differ much. By a learned potential, the surface with 4 acac on its Hf atom and 4 F fewer is metastable by about 0.7 eV. This slab ends otherwise than ZrF₄'s of the same face, with two terminal F on the site for one, so their difference isn't the element's. Its own record lists a doubt.", "r²SCAN+rVV10": 3.48, "HSE06-D3(BJ)": 3.11, "rev-vdW-DF2": 2.41, "RPBE": -2.06, "ωB97M-V": 3.52}, {"member": "HfF₄(100)", "note": "[Hf with 4 acac] → [vacancy] + Hf(acac)₄. With 4 acac, the Hf atom has moved 2.8 Å from its site, and is already partly removed. By a learned potential, the surface with 4 acac on its Hf atom and 4 F fewer is metastable by about 1.5 eV. Its own record lists a doubt.", "r²SCAN+rVV10": 4.19, "HSE06-D3(BJ)": 3.71, "rev-vdW-DF2": 3.04, "RPBE": -1.68, "ωB97M-V": 4.43}, {"member": "HfF₄(100) with one added HfF₄ unit", "note": "[Hf with 4 acac] → [vacancy] + Hf(acac)₄. It starts from a rebuilt surface, 0.09 eV below the prepared one in r²SCAN+rVV10, in which the Hf atom has 6 F as neighbours. HSE06-D3(BJ), rev-vdW-DF2 and above all RPBE put the prepared surface below the rebuilt one, which shifts their values wherever only one side is rebuilt. With 4 acac, the Hf atom has moved 2.2 Å from its place in the rebuilt surface, and is already partly removed. Its own record lists a doubt.", "r²SCAN+rVV10": 3.51, "HSE06-D3(BJ)": 3.26, "rev-vdW-DF2": 2.67, "ωB97M-V": 3.65}, {"member": "InF₃(01-12)", "note": "[In with 3 acac] → [vacancy] + In(acac)₃. With 3 acac, 2 of the surface's own F have gone to new sites, and that state's energy includes this, on which the methods can differ much. By a learned potential, the surface with 3 acac on its In atom and 3 F fewer is metastable by about 0.8 eV. Its own record lists a doubt.", "r²SCAN+rVV10": 2.85, "HSE06-D3(BJ)": 2.54, "rev-vdW-DF2": 2.17, "RPBE": -0.99, "ωB97M-V": 2.89}, {"member": "LaF₃(0001)", "note": "[La with 3 acac] → [vacancy] + La(acac)₃. By a learned potential, the surface with 3 acac on its La atom and 3 F fewer is metastable by about 0.9 eV.", "r²SCAN+rVV10": 5.08, "HSE06-D3(BJ)": 4.74, "rev-vdW-DF2": 4.04, "ωB97M-V": 5.38}, {"member": "LiF(100)", "note": "[Li with 1 acac] → [vacancy] + Li(acac).", "r²SCAN+rVV10": 2.43, "HSE06-D3(BJ)": 2.65, "RPBE": 1.21, "ωB97M-V": 2.38}, {"member": "MgF₂(110)", "note": "[Mg with 2 acac] → [vacancy] + Mg(acac)₂. By a learned potential, the surface with 2 acac on its Mg atom and 2 F fewer is metastable by about 1.1 eV. In r²SCAN+rVV10 the vacancy can heal by 1.0 eV.", "r²SCAN+rVV10": 4.75, "HSE06-D3(BJ)": 4.55, "rev-vdW-DF2": 4.0, "RPBE": 1.42, "ωB97M-V": 4.68}, {"member": "NiF₂(110)", "note": "[Ni with 2 acac] → [vacancy] + Ni(acac)₂. With 2 acac, a form with a ligand on a neighbouring atom may lie lower. In r²SCAN+rVV10 another spin of Ni(acac)₂ lies within 0.3 eV, which the other methods didn't calculate and may prefer. The Ni ion's spin changes, on which methods differ much. In r²SCAN+rVV10 the vacancy can heal by 0.9 eV. HSE06-D3(BJ) and rev-vdW-DF2 are less sure here.", "r²SCAN+rVV10": 4.64, "HSE06-D3(BJ)": 4.16, "rev-vdW-DF2": 2.77, "RPBE": -0.43}, {"member": "ScF₃(100) at its fivefold site", "note": "[Sc with 3 acac] → [vacancy] + Sc(acac)₃. With 3 acac, the Sc atom has moved 3.4 Å from its site, and is already partly removed. By a learned potential, the surface with 3 acac on its Sc atom and 3 F fewer is metastable by about 2.7 eV. In r²SCAN+rVV10 the vacancy can heal by 0.5 eV. Its own record lists a doubt.", "r²SCAN+rVV10": 3.44, "HSE06-D3(BJ)": 3.55, "rev-vdW-DF2": 2.99, "ωB97M-V": 3.51}, {"member": "ScF₃(100) at its sixfold site", "note": "[Sc with 3 acac] → [vacancy] + Sc(acac)₃. By a learned potential, the surface with 3 acac on its Sc atom and 3 F fewer is metastable by about 1.4 eV. Its own record lists a doubt.", "r²SCAN+rVV10": 3.3, "HSE06-D3(BJ)": 3.64, "rev-vdW-DF2": 2.92, "RPBE": 0.54, "ωB97M-V": 3.45}, {"member": "SnF₄(001)", "note": "[Sn with 4 acac] → [vacancy] + Sn(acac)₄. On the surface SnC₂₀H₂₈O₈ is held as a cation, with a Bader charge of +0.8. With 4 acac, the Sn atom has moved 4.7 Å from its site, and is already partly removed. Its own record lists a doubt.", "r²SCAN+rVV10": 4.77, "HSE06-D3(BJ)": 4.54, "rev-vdW-DF2": 4.08, "RPBE": 1.25, "ωB97M-V": 4.81}, {"member": "SrF₂(111)", "note": "[Sr with 2 acac] → [vacancy] + Sr(acac)₂. Its own record lists a doubt.", "r²SCAN+rVV10": 5.2, "HSE06-D3(BJ)": 5.05, "rev-vdW-DF2": 4.48, "RPBE": 1.74, "ωB97M-V": 5.26}, {"member": "YF₃(010)", "note": "[Y with 3 acac] → [vacancy] + Y(acac)₃. By a learned potential, the surface with 3 acac on its Y atom and 3 F fewer is metastable by about 0.6 eV.", "r²SCAN+rVV10": 4.75, "HSE06-D3(BJ)": 4.18, "rev-vdW-DF2": 3.61, "RPBE": -1.08, "ωB97M-V": 5.0}, {"member": "YF₃(010) with one added YF₃ unit", "note": "[Y with 3 acac] → [vacancy] + Y(acac)₃.", "r²SCAN+rVV10": 2.58, "HSE06-D3(BJ)": 2.36, "rev-vdW-DF2": 1.86, "ωB97M-V": 2.63}, {"member": "ZnF₂(101)", "note": "[Zn with 2 acac] → [vacancy] + Zn(acac)₂. By a learned potential, the surface with 2 acac on its Zn atom and 2 F fewer is metastable by about 0.4 eV.", "r²SCAN+rVV10": 3.35, "HSE06-D3(BJ)": 3.01, "rev-vdW-DF2": 2.67, "RPBE": 0.18, "ωB97M-V": 3.25}, {"member": "ZnF₂(110)", "note": "[Zn with 2 acac] → [vacancy] + Zn(acac)₂. With 2 acac, 1 of the surface's own F has gone to a new site, and that state's energy includes this, on which the methods can differ much. In r²SCAN+rVV10 the vacancy can heal by 0.7 eV.", "r²SCAN+rVV10": 3.49, "HSE06-D3(BJ)": 2.9, "rev-vdW-DF2": 2.54, "RPBE": -0.64, "ωB97M-V": 3.37}, {"member": "ZnF₂(110) with one added ZnF₂ unit", "note": "[Zn with 2 acac] → [vacancy] + Zn(acac)₂. With 2 acac, the Zn atom has moved 3.0 Å from its site.", "r²SCAN+rVV10": 2.9, "HSE06-D3(BJ)": 2.42, "RPBE": -0.4, "ωB97M-V": 2.79}, {"member": "amorphous AlF₃", "note": "No reliable value was found."}, {"member": "amorphous AlOF", "note": "No reliable value was found."}, {"member": "amorphous Al₂O₃ with 7.2 F per nm²", "note": "[Al with 3 acac] → [vacancy] + Al(acac)₃. With 3 acac, the Al atom has moved 2.9 Å from its site. The whole face can rebuild to a lower form. Its own record lists a doubt.", "r²SCAN+rVV10": 2.67, "HSE06-D3(BJ)": 2.69, "rev-vdW-DF2": 2.04, "ωB97M-V": 2.9}, {"member": "amorphous GaF₃", "note": "[Ga with 3 acac] → [vacancy] + Ga(acac)₃. In r²SCAN+rVV10 the vacancy can heal by 0.1 eV. Its own record lists a doubt.", "r²SCAN+rVV10": 2.89, "HSE06-D3(BJ)": 2.58, "rev-vdW-DF2": 2.3, "RPBE": -0.61, "ωB97M-V": 3.01}, {"member": "amorphous HfF₄", "note": "[Hf with 4 acac] → [vacancy] + Hf(acac)₄. With 4 acac, the Hf atom has moved 3.8 Å from its site, and is already partly removed. Its own record lists a doubt.", "r²SCAN+rVV10": 2.98, "HSE06-D3(BJ)": 2.92, "rev-vdW-DF2": 2.28, "ωB97M-V": 3.08}, {"member": "amorphous HfOF₂", "note": "[Hf with 4 acac] → [vacancy] + Hf(acac)₄. It starts from a rebuilt surface, 0.24 eV below the prepared one in r²SCAN+rVV10, in which the Hf atom has moved 2.1 Å and has 6 F and 1 O as neighbours. With 4 acac, the Hf atom has moved 2.7 Å from its place in the rebuilt surface. By a learned potential, the surface with 4 acac on its Hf atom and 4 F fewer is metastable by about 0.5 eV. Its own record lists a doubt.", "r²SCAN+rVV10": 3.4, "HSE06-D3(BJ)": 3.05, "rev-vdW-DF2": 2.35, "RPBE": -2.57, "ωB97M-V": 3.57}, {"member": "amorphous HfO₂ with 6.7 F per nm²", "note": "[Hf with 4 acac] → [vacancy] + Hf(acac)₄. It starts from a rebuilt surface, 0.21 eV below the prepared one in r²SCAN+rVV10, in which the Hf atom has 5 F and 1 O as neighbours. An O and an F beside that atom have traded sites. With 4 acac, 1 of the surface's own O has changed site. That state's energy includes this, on which the methods can differ much. Around the vacancy, 1 of the surface's own O has changed site. That state's energy includes this, on which the methods can differ much. The whole face can rebuild to a lower form. Its own record lists a doubt.", "r²SCAN+rVV10": 4.64, "HSE06-D3(BJ)": 4.85, "rev-vdW-DF2": 3.64, "RPBE": -0.81, "ωB97M-V": 5.09}, {"member": "amorphous ZrF₄", "note": "No reliable value was found."}, {"member": "fluorinated anatase TiO₂(101), with 10.3 F per nm²", "note": "[Ti with 4 acac] → [vacancy] + Ti(acac)₄. With 4 acac, 1 of the surface's own O has changed site. That state's energy includes this, on which the methods can differ much. With 4 acac, the Ti atom has moved 3.0 Å from its site, and is already partly removed. Around the vacancy, 1 of the surface's own O has changed site. That state's energy includes this, on which the methods can differ much. Its own record lists a doubt.", "r²SCAN+rVV10": 3.67, "HSE06-D3(BJ)": 4.0, "rev-vdW-DF2": 2.96, "ωB97M-V": 3.89}, {"member": "fluorinated bixbyite In₂O₃(111), with 3.4 F per nm²", "note": "[In with 3 acac] → [vacancy] + In(acac)₃. With 3 acac, 3 of the surface's own F have gone to new sites, and that state's energy includes this, on which the methods can differ much. By a learned potential, the surface with 3 acac on its In atom and 3 F fewer is metastable by about 1.6 eV.", "r²SCAN+rVV10": 4.48, "HSE06-D3(BJ)": 4.4, "rev-vdW-DF2": 3.25, "ωB97M-V": 4.79}, {"member": "fluorinated bixbyite Y₂O₃(111), with 3.1 F per nm²", "note": "[Y with 3 acac] → [vacancy] + Y(acac)₃. With 3 acac, 1 of the surface's own F has gone to a new site, and that state's energy includes this, on which the methods can differ much. By a learned potential, the surface with 3 acac on its Y atom and 3 F fewer is metastable by about 0.7 eV.", "r²SCAN+rVV10": 6.21, "HSE06-D3(BJ)": 6.36, "rev-vdW-DF2": 5.31, "RPBE": 1.4, "ωB97M-V": 6.57}, {"member": "fluorinated monoclinic HfO₂(-111), with 18.3 F per nm²", "note": "[Hf with 4 acac] → [vacancy] + Hf(acac)₄. It starts from a rebuilt surface, 1.19 eV below the prepared one in r²SCAN+rVV10, in which the Hf atom has already come out onto the surface, 6.3 Å from its site, and has 6 F as neighbours. An O and an F have also traded sites 8 Å from that atom, which gives 0.2 eV of that gain. With 4 acac, 1 of the surface's own O has changed site. That state's energy includes this, on which the methods can differ much. With 4 acac, the Hf atom has moved 6.4 Å from its place in the rebuilt surface. By a learned potential, the surface with 4 acac on its Hf atom and 4 F fewer is metastable by about 0.4 eV. The whole face can rebuild to a lower form. Its own record lists a doubt.", "r²SCAN+rVV10": 3.72, "HSE06-D3(BJ)": 3.78, "rev-vdW-DF2": 2.81, "RPBE": -1.39, "ωB97M-V": 3.95}, {"member": "fluorinated monoclinic ZrO₂(-111), with 18.0 F per nm²", "note": "[Zr with 4 acac] → [vacancy] + Zr(acac)₄. It starts from a rebuilt surface, 0.85 eV below the prepared one in r²SCAN+rVV10, in which the Zr atom has already come out onto the surface, 6.4 Å from its site, and has 6 F as neighbours. An O and an F have also traded sites 8 Å from that atom, which gives 0.2 eV of that gain. With 4 acac, 1 of the surface's own O has changed site. That state's energy includes this, on which the methods can differ much. With 4 acac, the Zr atom has moved 6.4 Å from its place in the rebuilt surface. By a learned potential, the surface with 4 acac on its Zr atom and 4 F fewer is metastable by about 0.5 eV. The whole face can rebuild to a lower form. Its own record lists a doubt.", "r²SCAN+rVV10": 3.55, "HSE06-D3(BJ)": 3.76, "rev-vdW-DF2": 2.79, "ωB97M-V": 3.82}, {"member": "fluorinated rutile SnO₂(110), with 9.3 F per nm²", "note": "[Sn with 4 acac] → [vacancy] + Sn(acac)₄. With 4 acac, 2 of the surface's own O have changed site. That state's energy includes this, on which the methods can differ much. With 4 acac, the Sn atom has moved 6.3 Å from its site, and is already partly removed. Its own record lists a doubt.", "r²SCAN+rVV10": 4.55, "HSE06-D3(BJ)": 4.79, "rev-vdW-DF2": 3.52}, {"member": "fluorinated wurtzite ZnO(10-10), with 11.9 F per nm²", "note": "[Zn with 2 acac] → [vacancy] + Zn(acac)₂. With 2 acac, 1 of the surface's own F has gone to a new site, and that state's energy includes this, on which the methods can differ much. Around the vacancy, 1 of the surface's own O has changed site. That state's energy includes this, on which the methods can differ much. The whole face can rebuild to a lower form. Its own record lists a doubt.", "r²SCAN+rVV10": 3.07, "HSE06-D3(BJ)": 2.64, "rev-vdW-DF2": 2.15, "ωB97M-V": 3.05}, {"member": "fluorinated α-Al₂O₃(0001), with 10.2 F per nm²", "note": "[Al with 3 acac] → [vacancy] + Al(acac)₃. It starts from a rebuilt surface, 0.97 eV below the prepared one in r²SCAN+rVV10, in which the Al atom has moved 5.5 Å and has 3 F and 3 O as neighbours. With 3 acac, 1 of the surface's own F has gone to a new site, and that state's energy includes this, on which the methods can differ much. By a learned potential, the surface with 3 acac on its Al atom and 3 F fewer is metastable by about 0.5 eV. Its own record lists a doubt.", "r²SCAN+rVV10": 5.01, "HSE06-D3(BJ)": 5.09, "rev-vdW-DF2": 4.37, "ωB97M-V": 5.22}, {"member": "fluorinated α-Al₂O₃(0001), with 15.3 F per nm²", "note": "[Al with 3 acac] → [vacancy] + Al(acac)₃. With 3 acac, the Al atom has moved 5.3 Å from its site, and is already partly removed. By a learned potential, the surface with 3 acac on its Al atom and 3 F fewer is metastable by about 0.7 eV. Its own record lists a doubt.", "r²SCAN+rVV10": 1.38, "HSE06-D3(BJ)": 1.51, "rev-vdW-DF2": 1.12, "ωB97M-V": 1.54}, {"member": "fluorinated β-Ga₂O₃(010), with 11.6 F per nm²", "note": "No reliable value was found."}, {"member": "α-AlF₃(01-12) at its fivefold site", "note": "[Al with 3 acac] → [vacancy] + Al(acac)₃. With 3 acac, the Al atom has moved 2.3 Å from its site, and is already partly removed. By a learned potential, the surface with 3 acac on its Al atom and 3 F fewer is metastable by about 2.1 eV. In r²SCAN+rVV10 the vacancy can heal by 0.7 eV. Its own record lists a doubt.", "r²SCAN+rVV10": 4.14, "HSE06-D3(BJ)": 3.69, "rev-vdW-DF2": 3.26, "RPBE": -0.14, "ωB97M-V": 4.13}, {"member": "α-AlF₃(01-12) at its sixfold site", "note": "[Al with 3 acac] → [vacancy] + Al(acac)₃. By a learned potential, the surface with 3 acac on its Al atom and 3 F fewer is metastable by about 1.8 eV. In r²SCAN+rVV10 the vacancy can heal by 0.8 eV. Its own record lists a doubt.", "r²SCAN+rVV10": 5.01, "HSE06-D3(BJ)": 4.57, "rev-vdW-DF2": 4.02, "ωB97M-V": 4.98}, {"member": "α-AlF₃(01-12) with one added AlF₃ unit", "note": "[Al with 3 acac] → [vacancy] + Al(acac)₃. With 3 acac, the Al atom has moved 2.0 Å from its site. By a learned potential, the surface with 3 acac on its Al atom and 3 F fewer is metastable by about 0.8 eV.", "r²SCAN+rVV10": 3.91, "HSE06-D3(BJ)": 3.61, "rev-vdW-DF2": 3.21, "RPBE": 0.27, "ωB97M-V": 3.98}, {"member": "α-AlF₃(11-20)", "note": "[Al with 3 acac] → [vacancy] + Al(acac)₃. By a learned potential, the surface with 3 acac on its Al atom and 3 F fewer is metastable by about 1.5 eV. In r²SCAN+rVV10 the vacancy can heal by 0.9 eV.", "r²SCAN+rVV10": 4.61, "HSE06-D3(BJ)": 4.09, "rev-vdW-DF2": 3.61, "RPBE": -0.22, "ωB97M-V": 4.58}, {"member": "β-PbF₂(111)", "note": "[Pb with 2 acac] → [vacancy] + Pb(acac)₂. With 2 acac, 1 of the surface's own F has gone to a new site, and that state's energy includes this, on which the methods can differ much. With a first anionic ligand this site rebuilds locally, which in three cases gained only 0.1 to 0.2 eV in r²SCAN+rVV10. The other methods probably differ mostly over that, and not over the exchange. The vacancy rebuilds likewise. The whole face can rebuild to a lower form. Its own record lists a doubt.", "r²SCAN+rVV10": 2.63, "HSE06-D3(BJ)": 2.91, "rev-vdW-DF2": 2.65, "ωB97M-V": 2.76}, {"member": "β-ZrF₄(-111)", "note": "[Zr with 4 acac] → [vacancy] + Zr(acac)₄. With 4 acac, the Zr atom has moved 2.6 Å from its site, and is already partly removed. By a learned potential, the surface with 4 acac on its Zr atom and 4 F fewer is metastable by about 0.5 eV.", "r²SCAN+rVV10": 2.67, "HSE06-D3(BJ)": 2.46, "rev-vdW-DF2": 1.91, "RPBE": -1.88, "ωB97M-V": 2.77}, {"member": "β-ZrF₄(100)", "note": "[Zr with 4 acac] → [vacancy] + Zr(acac)₄. With 4 acac, the Zr atom has moved 2.8 Å from its site, and is already partly removed. By a learned potential, the surface with 4 acac on its Zr atom and 4 F fewer is metastable by about 1.0 eV. Its own record lists a doubt.", "r²SCAN+rVV10": 3.94, "HSE06-D3(BJ)": 3.55, "rev-vdW-DF2": 2.89, "RPBE": -1.77, "ωB97M-V": 4.15}, {"member": "β-ZrF₄(100) with one added ZrF₄ unit", "note": "[Zr with 4 acac] → [vacancy] + Zr(acac)₄. It starts from a rebuilt surface, 0.06 eV below the prepared one in r²SCAN+rVV10, in which the Zr atom has 6 F as neighbours. HSE06-D3(BJ), rev-vdW-DF2 and above all RPBE put the prepared surface below the rebuilt one, which shifts their values wherever only one side is rebuilt. With 4 acac, the Zr atom has moved 2.2 Å from its place in the rebuilt surface, and is already partly removed. Its own record lists a doubt.", "r²SCAN+rVV10": 3.28, "HSE06-D3(BJ)": 3.09, "rev-vdW-DF2": 2.51, "ωB97M-V": 3.39}]}, {"quantity": "the energy of the whole removal from this site, in eV", "methods_and_checks": ["A model of a step in thermal atomic layer etching. Materials and reagents are varied systematically, so this pair needn't be a known or workable etch. Each value is the energy of its equation's right side less the left, so a large positive one is a very unfavourable step. What isn't in square brackets is a gas. Each gas is the one written molecule, though some would condense or form dimers, as those of Al and Ga do strongly. Plane-wave PAW DFT, with no zero-point terms. Learned potentials proposed the structures, r²SCAN+rVV10 converged them, and any other method is a single point on those. RPBE has no dispersion term, so can put a state that dispersion binds, as it does a large adsorbed molecule, far too high. This sort missed our check against the temperatures at which chlorosilanes and TiCl₄ begin to etch fluoride powders, which tests only an order. Over 17 cases, the energy of an atom's whole removal from one flat face in r²SCAN+rVV10 put 28 of 38 like pairs (74%) in the measured order, where the mark was 75% and chance gives 50%. Those cases rest on seven slabs, and no other ligand or sort of surface was tested. With two or more ligands on the atom, one search alone can miss a far lower form. "], "members": [{"member": "BaF₂(111)", "note": "[surface] + 2 Hacac → [vacancy] + Ba(acac)₂ + 2 HF.", "r²SCAN+rVV10": 5.53, "HSE06-D3(BJ)": 5.3, "rev-vdW-DF2": 5.18, "RPBE": 4.09, "ωB97M-V": 5.5}, {"member": "CaF₂(111)", "note": "[surface] + 2 Hacac → [vacancy] + Ca(acac)₂ + 2 HF. Its own record lists a doubt.", "r²SCAN+rVV10": 5.39, "HSE06-D3(BJ)": 5.19, "rev-vdW-DF2": 4.93, "RPBE": 3.87, "ωB97M-V": 5.33}, {"member": "CdF₂(111)", "note": "[surface] + 2 Hacac → [vacancy] + Cd(acac)₂ + 2 HF.", "r²SCAN+rVV10": 3.96, "HSE06-D3(BJ)": 3.37, "rev-vdW-DF2": 3.24, "RPBE": 2.09, "ωB97M-V": 3.77}, {"member": "CoF₂(110)", "note": "[surface] + 2 Hacac → [vacancy] + Co(acac)₂ + 2 HF. In r²SCAN+rVV10 another spin of Co(acac)₂ lies within 0.3 eV, which the other methods didn't calculate and may prefer. In r²SCAN+rVV10 the vacancy can heal by 0.5 eV. HSE06-D3(BJ), RPBE and rev-vdW-DF2 are less sure here.", "r²SCAN+rVV10": 2.86, "HSE06-D3(BJ)": 2.63, "rev-vdW-DF2": 1.94, "RPBE": 0.9}, {"member": "CrF₃(01-12) at its fivefold site", "note": "[surface] + 3 Hacac → [vacancy] + Cr(acac)₃ + 3 HF. In r²SCAN+rVV10 the vacancy can heal by 1.5 eV. HSE06-D3(BJ) and rev-vdW-DF2 are less sure here. Its own record lists a doubt. ", "r²SCAN+rVV10": 3.76, "HSE06-D3(BJ)": 3.62, "rev-vdW-DF2": 2.91}, {"member": "FeF₃(01-12) at its fivefold site", "note": "[surface] + 3 Hacac → [vacancy] + Fe(acac)₃ + 3 HF. In r²SCAN+rVV10 another spin of Fe(acac)₃ lies within 0.3 eV, which the other methods didn't calculate and may prefer. In r²SCAN+rVV10 the vacancy can heal by 0.5 eV. HSE06-D3(BJ) is less sure here. Its own record lists a doubt.", "r²SCAN+rVV10": 3.62, "HSE06-D3(BJ)": 3.22, "rev-vdW-DF2": 3.0, "RPBE": 2.38, "ωB97M-V": 3.48}, {"member": "GaF₃(01-12) at its fivefold site", "note": "[surface] + 3 Hacac → [vacancy] + Ga(acac)₃ + 3 HF. In r²SCAN+rVV10 the vacancy can heal by 1.1 eV.", "r²SCAN+rVV10": 3.48, "HSE06-D3(BJ)": 3.07, "rev-vdW-DF2": 2.83, "RPBE": 2.12, "ωB97M-V": 3.17}, {"member": "GaF₃(01-12) at its sixfold site", "note": "[surface] + 3 Hacac → [vacancy] + Ga(acac)₃ + 3 HF. In r²SCAN+rVV10 the vacancy can heal by 1.0 eV. Its own record lists a doubt.", "r²SCAN+rVV10": 3.39, "HSE06-D3(BJ)": 2.95, "rev-vdW-DF2": 2.72, "RPBE": 1.9, "ωB97M-V": 3.01}, {"member": "GaF₃(01-12) with one added GaF₃ unit", "note": "[surface] + 3 Hacac → [vacancy] + Ga(acac)₃ + 3 HF.", "r²SCAN+rVV10": 1.72, "HSE06-D3(BJ)": 1.33, "rev-vdW-DF2": 1.26, "ωB97M-V": 1.43}, {"member": "HfF₄(-111)", "note": "[surface] + 4 Hacac → [vacancy] + Hf(acac)₄ + 4 HF. This slab ends otherwise than ZrF₄'s of the same face, with two terminal F on the site for one, so their difference isn't the element's. Its own record lists a doubt.", "r²SCAN+rVV10": 2.92, "HSE06-D3(BJ)": 2.85, "RPBE": 3.05, "ωB97M-V": 2.51}, {"member": "HfF₄(100)", "note": "[surface] + 4 Hacac → [vacancy] + Hf(acac)₄ + 4 HF. Its own record lists a doubt.", "r²SCAN+rVV10": 3.6, "HSE06-D3(BJ)": 3.29, "rev-vdW-DF2": 3.04, "RPBE": 2.69, "ωB97M-V": 3.24}, {"member": "HfF₄(100) with one added HfF₄ unit", "note": "[surface] + 4 Hacac → [vacancy] + Hf(acac)₄ + 4 HF. It starts from a rebuilt surface, 0.09 eV below the prepared one in r²SCAN+rVV10, in which the Hf atom has 6 F as neighbours. HSE06-D3(BJ), rev-vdW-DF2 and above all RPBE put the prepared surface below the rebuilt one, which shifts their values wherever only one side is rebuilt. Its own record lists a doubt.", "r²SCAN+rVV10": 2.17, "ωB97M-V": 1.82}, {"member": "InF₃(01-12)", "note": "[surface] + 3 Hacac → [vacancy] + In(acac)₃ + 3 HF. Its own record lists a doubt.", "r²SCAN+rVV10": 3.17, "HSE06-D3(BJ)": 2.8, "rev-vdW-DF2": 2.58, "RPBE": 1.84, "ωB97M-V": 2.87}, {"member": "LaF₃(0001)", "note": "[surface] + 3 Hacac → [vacancy] + La(acac)₃ + 3 HF.", "r²SCAN+rVV10": 5.66, "HSE06-D3(BJ)": 5.06, "rev-vdW-DF2": 4.88, "RPBE": 3.02, "ωB97M-V": 5.52}, {"member": "LiF(100)", "note": "[surface] + Hacac → [vacancy] + Li(acac) + HF.", "r²SCAN+rVV10": 3.47, "HSE06-D3(BJ)": 3.46, "rev-vdW-DF2": 3.17, "RPBE": 2.59, "ωB97M-V": 3.32}, {"member": "MgF₂(110)", "note": "[surface] + 2 Hacac → [vacancy] + Mg(acac)₂ + 2 HF. In r²SCAN+rVV10 the vacancy can heal by 1.0 eV.", "r²SCAN+rVV10": 4.62, "HSE06-D3(BJ)": 4.32, "rev-vdW-DF2": 4.08, "RPBE": 3.16, "ωB97M-V": 4.32}, {"member": "NiF₂(110)", "note": "[surface] + 2 Hacac → [vacancy] + Ni(acac)₂ + 2 HF. In r²SCAN+rVV10 another spin of Ni(acac)₂ lies within 0.3 eV, which the other methods didn't calculate and may prefer. The Ni ion's spin changes, on which methods differ much. In r²SCAN+rVV10 the vacancy can heal by 0.9 eV. HSE06-D3(BJ) and rev-vdW-DF2 are less sure here.", "r²SCAN+rVV10": 3.64, "HSE06-D3(BJ)": 3.55, "rev-vdW-DF2": 1.97, "RPBE": 1.22, "ωB97M-V": 3.89}, {"member": "ScF₃(100) at its fivefold site", "note": "[surface] + 3 Hacac → [vacancy] + Sc(acac)₃ + 3 HF. In r²SCAN+rVV10 the vacancy can heal by 0.5 eV. Its own record lists a doubt.", "r²SCAN+rVV10": 3.76, "HSE06-D3(BJ)": 4.2, "rev-vdW-DF2": 3.8, "RPBE": 4.18, "ωB97M-V": 3.58}, {"member": "ScF₃(100) at its sixfold site", "note": "[surface] + 3 Hacac → [vacancy] + Sc(acac)₃ + 3 HF. Its own record lists a doubt.", "r²SCAN+rVV10": 3.29, "HSE06-D3(BJ)": 3.74, "rev-vdW-DF2": 3.37, "RPBE": 3.81, "ωB97M-V": 3.08}, {"member": "SnF₄(001)", "note": "[surface] + 4 Hacac → [vacancy] + Sn(acac)₄ + 4 HF. Its own record lists a doubt.", "r²SCAN+rVV10": 4.79, "HSE06-D3(BJ)": 4.52, "rev-vdW-DF2": 3.87, "RPBE": 3.62, "ωB97M-V": 4.35}, {"member": "SrF₂(111)", "note": "[surface] + 2 Hacac → [vacancy] + Sr(acac)₂ + 2 HF. Its own record lists a doubt.", "r²SCAN+rVV10": 5.81, "HSE06-D3(BJ)": 5.57, "rev-vdW-DF2": 5.4, "RPBE": 4.34, "ωB97M-V": 5.71}, {"member": "YF₃(010)", "note": "[surface] + 3 Hacac → [vacancy] + Y(acac)₃ + 3 HF.", "r²SCAN+rVV10": 5.18, "HSE06-D3(BJ)": 4.52, "rev-vdW-DF2": 4.48, "RPBE": 2.89, "ωB97M-V": 5.03}, {"member": "YF₃(010) with one added YF₃ unit", "note": "[surface] + 3 Hacac → [vacancy] + Y(acac)₃ + 3 HF.", "HSE06-D3(BJ)": 1.88, "rev-vdW-DF2": 1.87, "RPBE": 1.29, "ωB97M-V": 1.79}, {"member": "ZnF₂(101)", "note": "[surface] + 2 Hacac → [vacancy] + Zn(acac)₂ + 2 HF.", "r²SCAN+rVV10": 2.62, "HSE06-D3(BJ)": 2.39, "rev-vdW-DF2": 2.2, "ωB97M-V": 2.44}, {"member": "ZnF₂(110)", "note": "[surface] + 2 Hacac → [vacancy] + Zn(acac)₂ + 2 HF. In r²SCAN+rVV10 the vacancy can heal by 0.7 eV.", "r²SCAN+rVV10": 2.92, "HSE06-D3(BJ)": 2.49, "rev-vdW-DF2": 2.3, "RPBE": 1.3, "ωB97M-V": 2.69}, {"member": "ZnF₂(110) with one added ZnF₂ unit", "note": "[surface] + 2 Hacac → [vacancy] + Zn(acac)₂ + 2 HF.", "HSE06-D3(BJ)": 1.06, "rev-vdW-DF2": 0.99, "RPBE": 0.2, "ωB97M-V": 1.24}, {"member": "amorphous AlF₃", "note": "[surface] + 3 Hacac → [vacancy] + Al(acac)₃ + 3 HF. Its own record lists a doubt.", "r²SCAN+rVV10": 3.18, "HSE06-D3(BJ)": 2.76, "rev-vdW-DF2": 2.78, "RPBE": 2.22, "ωB97M-V": 2.86}, {"member": "amorphous AlOF", "note": "[surface] + 3 Hacac → [vacancy] + Al(acac)₃ + 3 HF. It starts from a rebuilt surface, 0.21 eV below the prepared one in r²SCAN+rVV10, in which the Al atom has 4 F and 2 O as neighbours. An O and an F have also traded sites about 5 Å from that atom, which gives 0.05 eV of that gain. Around the vacancy, 1 of the surface's own O has changed site. That state's energy includes this, on which the methods can differ much. In r²SCAN+rVV10 the vacancy can heal by 0.8 eV. Its own record lists a doubt.", "r²SCAN+rVV10": 4.35, "HSE06-D3(BJ)": 4.06, "rev-vdW-DF2": 3.69, "RPBE": 2.59, "ωB97M-V": 4.07}, {"member": "amorphous Al₂O₃ with 7.2 F per nm²", "note": "[surface] + 3 Hacac → [vacancy] + Al(acac)₃ + 3 HF. The whole face can rebuild to a lower form. Its own record lists a doubt.", "HSE06-D3(BJ)": 2.04, "rev-vdW-DF2": 1.86, "RPBE": 1.55, "ωB97M-V": 1.82}, {"member": "amorphous GaF₃", "note": "[surface] + 3 Hacac → [vacancy] + Ga(acac)₃ + 3 HF. In r²SCAN+rVV10 the vacancy can heal by 0.1 eV. Its own record lists a doubt.", "r²SCAN+rVV10": 1.82, "rev-vdW-DF2": 1.55, "RPBE": 1.52, "ωB97M-V": 1.61}, {"member": "amorphous HfF₄", "note": "[surface] + 4 Hacac → [vacancy] + Hf(acac)₄ + 4 HF. Its own record lists a doubt.", "r²SCAN+rVV10": 2.95, "HSE06-D3(BJ)": 2.78, "rev-vdW-DF2": 2.58, "RPBE": 2.6, "ωB97M-V": 2.61}, {"member": "amorphous HfOF₂", "note": "[surface] + 4 Hacac → [vacancy] + Hf(acac)₄ + 4 HF. It starts from a rebuilt surface, 0.24 eV below the prepared one in r²SCAN+rVV10, in which the Hf atom has moved 2.1 Å and has 6 F and 1 O as neighbours. Its own record lists a doubt.", "r²SCAN+rVV10": 3.15, "rev-vdW-DF2": 2.6, "ωB97M-V": 2.84}, {"member": "amorphous HfO₂ with 6.7 F per nm²", "note": "[surface] + 4 Hacac → [vacancy] + Hf(acac)₄ + 4 HF. It starts from a rebuilt surface, 0.21 eV below the prepared one in r²SCAN+rVV10, in which the Hf atom has 5 F and 1 O as neighbours. An O and an F beside that atom have traded sites. Around the vacancy, 1 of the surface's own O has changed site. That state's energy includes this, on which the methods can differ much. The whole face can rebuild to a lower form. Its own record lists a doubt.", "r²SCAN+rVV10": 4.48, "HSE06-D3(BJ)": 4.33, "rev-vdW-DF2": 3.98, "RPBE": 3.86, "ωB97M-V": 4.22}, {"member": "amorphous ZrF₄", "note": "[surface] + 4 Hacac → [vacancy] + Zr(acac)₄ + 4 HF. Its own record lists a doubt.", "r²SCAN+rVV10": 3.04, "HSE06-D3(BJ)": 2.91, "rev-vdW-DF2": 2.83, "ωB97M-V": 2.71}, {"member": "fluorinated anatase TiO₂(101), with 10.3 F per nm²", "note": "[surface] + 4 Hacac → [vacancy] + Ti(acac)₄ + 4 HF. Around the vacancy, 1 of the surface's own O has changed site. That state's energy includes this, on which the methods can differ much. Its own record lists a doubt.", "r²SCAN+rVV10": 4.97, "HSE06-D3(BJ)": 5.21, "rev-vdW-DF2": 4.5, "RPBE": 4.38, "ωB97M-V": 4.88}, {"member": "fluorinated bixbyite In₂O₃(111), with 3.4 F per nm²", "note": "[surface] + 3 Hacac → [vacancy] + In(acac)₃ + 3 HF.", "r²SCAN+rVV10": 4.96, "HSE06-D3(BJ)": 4.56, "rev-vdW-DF2": 4.27, "RPBE": 3.23, "ωB97M-V": 4.87}, {"member": "fluorinated bixbyite Y₂O₃(111), with 3.1 F per nm²", "note": "[surface] + 3 Hacac → [vacancy] + Y(acac)₃ + 3 HF.", "r²SCAN+rVV10": 7.19, "HSE06-D3(BJ)": 6.86, "rev-vdW-DF2": 6.54, "RPBE": 5.21, "ωB97M-V": 7.21}, {"member": "fluorinated monoclinic HfO₂(-111), with 18.3 F per nm²", "note": "[surface] + 4 Hacac → [vacancy] + Hf(acac)₄ + 4 HF. It starts from a rebuilt surface, 1.19 eV below the prepared one in r²SCAN+rVV10, in which the Hf atom has already come out onto the surface, 6.3 Å from its site, and has 6 F as neighbours. An O and an F have also traded sites 8 Å from that atom, which gives 0.2 eV of that gain. The whole face can rebuild to a lower form. Its own record lists a doubt.", "r²SCAN+rVV10": 2.73, "HSE06-D3(BJ)": 2.65, "rev-vdW-DF2": 2.54, "RPBE": 2.91, "ωB97M-V": 2.42}, {"member": "fluorinated monoclinic ZrO₂(-111), with 18.0 F per nm²", "note": "[surface] + 4 Hacac → [vacancy] + Zr(acac)₄ + 4 HF. It starts from a rebuilt surface, 0.85 eV below the prepared one in r²SCAN+rVV10, in which the Zr atom has already come out onto the surface, 6.4 Å from its site, and has 6 F as neighbours. An O and an F have also traded sites 8 Å from that atom, which gives 0.2 eV of that gain. The whole face can rebuild to a lower form. Its own record lists a doubt.", "r²SCAN+rVV10": 2.73, "HSE06-D3(BJ)": 2.64, "rev-vdW-DF2": 2.54, "RPBE": 2.87, "ωB97M-V": 2.44}, {"member": "fluorinated rutile SnO₂(110), with 9.3 F per nm²", "note": "[surface] + 4 Hacac → [vacancy] + Sn(acac)₄ + 4 HF. Its own record lists a doubt.", "r²SCAN+rVV10": 6.19, "HSE06-D3(BJ)": 6.22, "rev-vdW-DF2": 5.28, "RPBE": 4.82, "ωB97M-V": 6.04}, {"member": "fluorinated wurtzite ZnO(10-10), with 11.9 F per nm²", "note": "[surface] + 2 Hacac → [vacancy] + Zn(acac)₂ + 2 HF. Around the vacancy, 1 of the surface's own O has changed site. That state's energy includes this, on which the methods can differ much. The whole face can rebuild to a lower form. Its own record lists a doubt.", "HSE06-D3(BJ)": 1.49, "rev-vdW-DF2": 1.42, "RPBE": 0.88, "ωB97M-V": 1.51}, {"member": "fluorinated α-Al₂O₃(0001), with 10.2 F per nm²", "note": "[surface] + 3 Hacac → [vacancy] + Al(acac)₃ + 3 HF. It starts from a rebuilt surface, 0.97 eV below the prepared one in r²SCAN+rVV10, in which the Al atom has moved 5.5 Å and has 3 F and 3 O as neighbours. Its own record lists a doubt.", "r²SCAN+rVV10": 3.24, "HSE06-D3(BJ)": 3.12, "rev-vdW-DF2": 2.99, "RPBE": 2.65, "ωB97M-V": 2.96}, {"member": "fluorinated α-Al₂O₃(0001), with 15.3 F per nm²", "note": "[surface] + 3 Hacac → [vacancy] + Al(acac)₃ + 3 HF. Its own record lists a doubt.", "r²SCAN+rVV10": 3.64, "HSE06-D3(BJ)": 3.43, "rev-vdW-DF2": 3.11, "ωB97M-V": 3.33}, {"member": "fluorinated β-Ga₂O₃(010), with 11.6 F per nm²", "note": "[surface] + 3 Hacac → [vacancy] + Ga(acac)₃ + 3 HF. In r²SCAN+rVV10 the vacancy can heal by 1.2 eV. The whole face can rebuild to a lower form. Its own record lists a doubt.", "r²SCAN+rVV10": 3.69, "HSE06-D3(BJ)": 3.19, "rev-vdW-DF2": 3.08, "RPBE": 2.05, "ωB97M-V": 3.53}, {"member": "α-AlF₃(01-12) at its fivefold site", "note": "[surface] + 3 Hacac → [vacancy] + Al(acac)₃ + 3 HF. In r²SCAN+rVV10 the vacancy can heal by 0.7 eV. Its own record lists a doubt.", "r²SCAN+rVV10": 4.48, "HSE06-D3(BJ)": 4.06, "rev-vdW-DF2": 3.86, "RPBE": 3.03, "ωB97M-V": 4.12}, {"member": "α-AlF₃(01-12) at its sixfold site", "note": "[surface] + 3 Hacac → [vacancy] + Al(acac)₃ + 3 HF. In r²SCAN+rVV10 the vacancy can heal by 0.8 eV. Its own record lists a doubt.", "r²SCAN+rVV10": 4.54, "HSE06-D3(BJ)": 4.13, "rev-vdW-DF2": 3.91, "RPBE": 3.11, "ωB97M-V": 4.18}, {"member": "α-AlF₃(01-12) with one added AlF₃ unit", "note": "[surface] + 3 Hacac → [vacancy] + Al(acac)₃ + 3 HF.", "r²SCAN+rVV10": 2.3, "rev-vdW-DF2": 1.95, "RPBE": 1.61, "ωB97M-V": 1.98}, {"member": "α-AlF₃(11-20)", "note": "[surface] + 3 Hacac → [vacancy] + Al(acac)₃ + 3 HF. In r²SCAN+rVV10 the vacancy can heal by 0.9 eV.", "r²SCAN+rVV10": 3.06, "HSE06-D3(BJ)": 2.74, "rev-vdW-DF2": 2.62, "RPBE": 2.03, "ωB97M-V": 2.72}, {"member": "β-PbF₂(111)", "note": "[surface] + 2 Hacac → [vacancy] + Pb(acac)₂ + 2 HF. With a first anionic ligand this site rebuilds locally, which in three cases gained only 0.1 to 0.2 eV in r²SCAN+rVV10. The other methods probably differ mostly over that, and not over the exchange. The vacancy rebuilds likewise. The whole face can rebuild to a lower form. Its own record lists a doubt.", "r²SCAN+rVV10": 2.5, "HSE06-D3(BJ)": 2.86, "rev-vdW-DF2": 3.13, "RPBE": 3.23, "ωB97M-V": 2.44}, {"member": "β-ZrF₄(-111)", "note": "[surface] + 4 Hacac → [vacancy] + Zr(acac)₄ + 4 HF.", "r²SCAN+rVV10": 2.81, "HSE06-D3(BJ)": 2.59, "rev-vdW-DF2": 2.46, "RPBE": 2.5, "ωB97M-V": 2.47}, {"member": "β-ZrF₄(100)", "note": "[surface] + 4 Hacac → [vacancy] + Zr(acac)₄ + 4 HF. Its own record lists a doubt.", "r²SCAN+rVV10": 3.52, "HSE06-D3(BJ)": 3.27, "rev-vdW-DF2": 3.0, "RPBE": 2.63, "ωB97M-V": 3.22}, {"member": "β-ZrF₄(100) with one added ZrF₄ unit", "note": "[surface] + 4 Hacac → [vacancy] + Zr(acac)₄ + 4 HF. It starts from a rebuilt surface, 0.06 eV below the prepared one in r²SCAN+rVV10, in which the Zr atom has 6 F as neighbours. HSE06-D3(BJ), rev-vdW-DF2 and above all RPBE put the prepared surface below the rebuilt one, which shifts their values wherever only one side is rebuilt. Its own record lists a doubt.", "r²SCAN+rVV10": 2.17, "HSE06-D3(BJ)": 1.71, "rev-vdW-DF2": 1.65, "ωB97M-V": 1.85}]}, {"quantity": "the energy of the whole removal from the bulk crystal, in eV", "methods_and_checks": ["A model of a step in thermal atomic layer etching. Materials and reagents are varied systematically, so this pair needn't be a known or workable etch. Each value is the energy of its equation's right side less the left, so a large positive one is a very unfavourable step. What isn't in square brackets is a gas. Each gas is the one written molecule, though some would condense or form dimers, as those of Al and Ga do strongly. Plane-wave PAW DFT, with no zero-point terms. Learned potentials proposed the structures, r²SCAN+rVV10 converged them, and any other method is a single point on those. RPBE has no dispersion term, so can put a state that dispersion binds, as it does a large adsorbed molecule, far too high. This sort missed our check against the temperatures at which chlorosilanes and TiCl₄ begin to etch fluoride powders, which tests only an order. Over 17 cases, the energy of an atom's whole removal from one flat face in r²SCAN+rVV10 put 28 of 38 like pairs (74%) in the measured order, where the mark was 75% and chance gives 50%. Those cases rest on seven slabs, and no other ligand or sort of surface was tested. With two or more ligands on the atom, one search alone can miss a far lower form. "], "members": [{"member": "BaF₂(111)", "note": "[Ba's share of the crystal] + 2 Hacac → Ba(acac)₂ + 2 HF. It doesn't depend on the face.", "r²SCAN+rVV10": 3.59, "HSE06-D3(BJ)": 3.45, "rev-vdW-DF2": 3.37, "RPBE": 2.58, "ωB97M-V": 3.45}, {"member": "CaF₂(111)", "note": "[Ca's share of the crystal] + 2 Hacac → Ca(acac)₂ + 2 HF. It doesn't depend on the face. Its own record lists a doubt.", "r²SCAN+rVV10": 3.45, "HSE06-D3(BJ)": 3.3, "rev-vdW-DF2": 3.13, "RPBE": 2.32, "ωB97M-V": 3.27}, {"member": "CdF₂(111)", "note": "[Cd's share of the crystal] + 2 Hacac → Cd(acac)₂ + 2 HF. It doesn't depend on the face.", "r²SCAN+rVV10": 2.49, "rev-vdW-DF2": 1.99, "RPBE": 1.18, "ωB97M-V": 2.26}, {"member": "CoF₂(110)", "note": "[Co's share of the crystal] + 2 Hacac → Co(acac)₂ + 2 HF. In r²SCAN+rVV10 another spin of Co(acac)₂ lies within 0.3 eV, which the other methods didn't calculate and may prefer. It doesn't depend on the face.", "HSE06-D3(BJ)": 1.48, "rev-vdW-DF2": 1.07, "RPBE": 0.46}, {"member": "CrF₃(01-12) at its fivefold site", "note": "[Cr's share of the crystal] + 3 Hacac → Cr(acac)₃ + 3 HF. It doesn't depend on the face. HSE06-D3(BJ) is less sure here. Its own record lists a doubt.", "r²SCAN+rVV10": 1.27, "HSE06-D3(BJ)": 1.12, "rev-vdW-DF2": 0.81, "RPBE": 0.5, "ωB97M-V": 1.21}, {"member": "FeF₃(01-12) at its fivefold site", "note": "[Fe's share of the crystal] + 3 Hacac → Fe(acac)₃ + 3 HF. In r²SCAN+rVV10 another spin of Fe(acac)₃ lies within 0.3 eV, which the other methods didn't calculate and may prefer. It doesn't depend on the face. HSE06-D3(BJ) is less sure here. Its own record lists a doubt.", "r²SCAN+rVV10": 1.69, "HSE06-D3(BJ)": 1.45, "rev-vdW-DF2": 1.35, "RPBE": 1.08}, {"member": "GaF₃(01-12) at its fivefold site", "note": "[Ga's share of the crystal] + 3 Hacac → Ga(acac)₃ + 3 HF. It doesn't depend on the face.", "r²SCAN+rVV10": 1.65, "HSE06-D3(BJ)": 1.37, "ωB97M-V": 1.38}, {"member": "GaF₃(01-12) at its sixfold site", "note": "[Ga's share of the crystal] + 3 Hacac → Ga(acac)₃ + 3 HF. It doesn't depend on the face. Its own record lists a doubt.", "r²SCAN+rVV10": 1.65, "HSE06-D3(BJ)": 1.37, "ωB97M-V": 1.38}, {"member": "GaF₃(01-12) with one added GaF₃ unit", "note": "[Ga's share of the crystal] + 3 Hacac → Ga(acac)₃ + 3 HF. It doesn't depend on the face.", "r²SCAN+rVV10": 1.65, "HSE06-D3(BJ)": 1.37, "ωB97M-V": 1.38}, {"member": "HfF₄(-111)", "note": "[Hf's share of the crystal] + 4 Hacac → Hf(acac)₄ + 4 HF. It doesn't depend on the face. Its own record lists a doubt.", "r²SCAN+rVV10": 2.68, "HSE06-D3(BJ)": 2.44, "rev-vdW-DF2": 2.33, "RPBE": 2.37, "ωB97M-V": 2.33}, {"member": "HfF₄(100)", "note": "[Hf's share of the crystal] + 4 Hacac → Hf(acac)₄ + 4 HF. It doesn't depend on the face. Its own record lists a doubt.", "r²SCAN+rVV10": 2.68, "HSE06-D3(BJ)": 2.44, "rev-vdW-DF2": 2.33, "RPBE": 2.37, "ωB97M-V": 2.33}, {"member": "HfF₄(100) with one added HfF₄ unit", "note": "[Hf's share of the crystal] + 4 Hacac → Hf(acac)₄ + 4 HF. It doesn't depend on the face. Its own record lists a doubt.", "r²SCAN+rVV10": 2.68, "HSE06-D3(BJ)": 2.44, "rev-vdW-DF2": 2.33, "RPBE": 2.37, "ωB97M-V": 2.33}, {"member": "InF₃(01-12)", "note": "[In's share of the crystal] + 3 Hacac → In(acac)₃ + 3 HF. It doesn't depend on the face. Its own record lists a doubt.", "r²SCAN+rVV10": 1.98, "HSE06-D3(BJ)": 1.72, "RPBE": 1.3, "ωB97M-V": 1.7}, {"member": "LaF₃(0001)", "note": "[La's share of the crystal] + 3 Hacac → La(acac)₃ + 3 HF. It doesn't depend on the face.", "r²SCAN+rVV10": 3.93, "HSE06-D3(BJ)": 3.59, "rev-vdW-DF2": 3.49, "RPBE": 2.36, "ωB97M-V": 3.75}, {"member": "LiF(100)", "note": "[Li's share of the crystal] + Hacac → Li(acac) + HF. It doesn't depend on the face.", "r²SCAN+rVV10": 2.31, "HSE06-D3(BJ)": 2.36, "RPBE": 1.68, "ωB97M-V": 2.18}, {"member": "MgF₂(110)", "note": "[Mg's share of the crystal] + 2 Hacac → Mg(acac)₂ + 2 HF. It doesn't depend on the face.", "r²SCAN+rVV10": 2.78, "HSE06-D3(BJ)": 2.6, "rev-vdW-DF2": 2.48, "RPBE": 1.83, "ωB97M-V": 2.54}, {"member": "NiF₂(110)", "note": "[Ni's share of the crystal] + 2 Hacac → Ni(acac)₂ + 2 HF. In r²SCAN+rVV10 another spin of Ni(acac)₂ lies within 0.3 eV, which the other methods didn't calculate and may prefer. The Ni ion's spin changes, on which methods differ much. It doesn't depend on the face.", "r²SCAN+rVV10": 1.68, "HSE06-D3(BJ)": 1.74, "rev-vdW-DF2": 0.44, "RPBE": 0.13, "ωB97M-V": 1.9}, {"member": "ScF₃(100) at its fivefold site", "note": "[Sc's share of the crystal] + 3 Hacac → Sc(acac)₃ + 3 HF. It doesn't depend on the face. Its own record lists a doubt.", "r²SCAN+rVV10": 2.48, "HSE06-D3(BJ)": 2.37, "rev-vdW-DF2": 2.29, "RPBE": 2.09, "ωB97M-V": 2.28}, {"member": "ScF₃(100) at its sixfold site", "note": "[Sc's share of the crystal] + 3 Hacac → Sc(acac)₃ + 3 HF. It doesn't depend on the face. Its own record lists a doubt.", "r²SCAN+rVV10": 2.48, "HSE06-D3(BJ)": 2.37, "rev-vdW-DF2": 2.29, "RPBE": 2.09, "ωB97M-V": 2.28}, {"member": "SnF₄(001)", "note": "[Sn's share of the crystal] + 4 Hacac → Sn(acac)₄ + 4 HF. It doesn't depend on the face. Its own record lists a doubt.", "r²SCAN+rVV10": 2.36, "HSE06-D3(BJ)": 2.22, "rev-vdW-DF2": 2.06, "RPBE": 2.44, "ωB97M-V": 2.01}, {"member": "SrF₂(111)", "note": "[Sr's share of the crystal] + 2 Hacac → Sr(acac)₂ + 2 HF. It doesn't depend on the face. Its own record lists a doubt.", "r²SCAN+rVV10": 3.65, "HSE06-D3(BJ)": 3.5, "rev-vdW-DF2": 3.38, "RPBE": 2.58, "ωB97M-V": 3.47}, {"member": "YF₃(010)", "note": "[Y's share of the crystal] + 3 Hacac → Y(acac)₃ + 3 HF. It doesn't depend on the face.", "r²SCAN+rVV10": 3.43, "HSE06-D3(BJ)": 3.05, "rev-vdW-DF2": 3.0, "RPBE": 1.99, "ωB97M-V": 3.19}, {"member": "YF₃(010) with one added YF₃ unit", "note": "[Y's share of the crystal] + 3 Hacac → Y(acac)₃ + 3 HF. It doesn't depend on the face.", "r²SCAN+rVV10": 3.43, "HSE06-D3(BJ)": 3.05, "rev-vdW-DF2": 3.0, "RPBE": 1.99, "ωB97M-V": 3.19}, {"member": "ZnF₂(101)", "note": "[Zn's share of the crystal] + 2 Hacac → Zn(acac)₂ + 2 HF. It doesn't depend on the face.", "r²SCAN+rVV10": 1.75, "HSE06-D3(BJ)": 1.48, "rev-vdW-DF2": 1.38, "ωB97M-V": 1.56}, {"member": "ZnF₂(110)", "note": "[Zn's share of the crystal] + 2 Hacac → Zn(acac)₂ + 2 HF. It doesn't depend on the face.", "r²SCAN+rVV10": 1.75, "HSE06-D3(BJ)": 1.48, "rev-vdW-DF2": 1.38, "ωB97M-V": 1.56}, {"member": "ZnF₂(110) with one added ZnF₂ unit", "note": "[Zn's share of the crystal] + 2 Hacac → Zn(acac)₂ + 2 HF. It doesn't depend on the face.", "r²SCAN+rVV10": 1.75, "HSE06-D3(BJ)": 1.48, "rev-vdW-DF2": 1.38, "ωB97M-V": 1.56}, {"member": "α-AlF₃(01-12) at its fivefold site", "note": "[Al's share of the crystal] + 3 Hacac → Al(acac)₃ + 3 HF. It doesn't depend on the face. Its own record lists a doubt.", "r²SCAN+rVV10": 2.22, "HSE06-D3(BJ)": 1.96, "rev-vdW-DF2": 1.93, "RPBE": 1.61, "ωB97M-V": 1.91}, {"member": "α-AlF₃(01-12) at its sixfold site", "note": "[Al's share of the crystal] + 3 Hacac → Al(acac)₃ + 3 HF. It doesn't depend on the face. Its own record lists a doubt.", "r²SCAN+rVV10": 2.22, "HSE06-D3(BJ)": 1.96, "rev-vdW-DF2": 1.93, "RPBE": 1.61, "ωB97M-V": 1.91}, {"member": "α-AlF₃(01-12) with one added AlF₃ unit", "note": "[Al's share of the crystal] + 3 Hacac → Al(acac)₃ + 3 HF. It doesn't depend on the face.", "r²SCAN+rVV10": 2.22, "HSE06-D3(BJ)": 1.96, "rev-vdW-DF2": 1.93, "RPBE": 1.61, "ωB97M-V": 1.91}, {"member": "α-AlF₃(11-20)", "note": "[Al's share of the crystal] + 3 Hacac → Al(acac)₃ + 3 HF. It doesn't depend on the face.", "r²SCAN+rVV10": 2.22, "HSE06-D3(BJ)": 1.96, "rev-vdW-DF2": 1.93, "RPBE": 1.61, "ωB97M-V": 1.91}, {"member": "β-PbF₂(111)", "note": "[Pb's share of the crystal] + 2 Hacac → Pb(acac)₂ + 2 HF. It doesn't depend on the face. Its own record lists a doubt.", "r²SCAN+rVV10": 2.23, "HSE06-D3(BJ)": 2.12, "RPBE": 1.69, "ωB97M-V": 2.07}, {"member": "β-ZrF₄(-111)", "note": "[Zr's share of the crystal] + 4 Hacac → Zr(acac)₄ + 4 HF. It doesn't depend on the face.", "r²SCAN+rVV10": 2.66, "HSE06-D3(BJ)": 2.46, "rev-vdW-DF2": 2.33, "RPBE": 2.35, "ωB97M-V": 2.35}, {"member": "β-ZrF₄(100)", "note": "[Zr's share of the crystal] + 4 Hacac → Zr(acac)₄ + 4 HF. It doesn't depend on the face. Its own record lists a doubt.", "r²SCAN+rVV10": 2.66, "HSE06-D3(BJ)": 2.46, "rev-vdW-DF2": 2.33, "RPBE": 2.35, "ωB97M-V": 2.35}, {"member": "β-ZrF₄(100) with one added ZrF₄ unit", "note": "[Zr's share of the crystal] + 4 Hacac → Zr(acac)₄ + 4 HF. It doesn't depend on the face. Its own record lists a doubt.", "r²SCAN+rVV10": 2.66, "HSE06-D3(BJ)": 2.46, "rev-vdW-DF2": 2.33, "RPBE": 2.35, "ωB97M-V": 2.35}]}, {"quantity": "the energy to take up the last ligand from another reagent, in eV", "methods_and_checks": ["A model of a step in thermal atomic layer etching. Materials and reagents are varied systematically, so this pair needn't be a known or workable etch. Each value is the energy of its equation's right side less the left, so a large positive one is a very unfavourable step. What isn't in square brackets is a gas. Each gas is the one written molecule, though some would condense or form dimers, as those of Al and Ga do strongly. Plane-wave PAW DFT, with no zero-point terms. Learned potentials proposed the structures, r²SCAN+rVV10 converged them, and any other method is a single point on those. RPBE has no dispersion term, so can put a state that dispersion binds, as it does a large adsorbed molecule, far too high. This sort missed our check against the temperatures at which chlorosilanes and TiCl₄ begin to etch fluoride powders, which tests only an order. Over 17 cases, the energy of an atom's whole removal from one flat face in r²SCAN+rVV10 put 28 of 38 like pairs (74%) in the measured order, where the mark was 75% and chance gives 50%. Those cases rest on seven slabs, and no other ligand or sort of surface was tested. With two or more ligands on the atom, one search alone can miss a far lower form. "], "members": [{"member": "BaF₂(111)", "note": "[Ba with 1 acac] + Sn(acac)₂ → [Ba with 2 acac] + SnF(acac).", "r²SCAN+rVV10": -0.09, "HSE06-D3(BJ)": -0.14, "rev-vdW-DF2": 0.0, "RPBE": 0.56, "ωB97M-V": -0.12}, {"member": "CaF₂(111)", "note": "[Ca with 1 acac] + Sn(acac)₂ → [Ca with 2 acac] + SnF(acac). Its own record lists a doubt.", "r²SCAN+rVV10": 0.13, "HSE06-D3(BJ)": 0.05, "rev-vdW-DF2": 0.24, "RPBE": 0.76, "ωB97M-V": 0.14}, {"member": "CdF₂(111)", "note": "[Cd with 1 acac] + Sn(acac)₂ → [Cd with 2 acac] + SnF(acac).", "r²SCAN+rVV10": -0.13, "HSE06-D3(BJ)": -0.17, "rev-vdW-DF2": -0.05, "RPBE": 0.45}, {"member": "CoF₂(110)", "note": "[Co with 1 acac] + Sn(acac)₂ → [Co with 2 acac] + SnF(acac). With 2 acac, a form with a ligand on a neighbouring atom may lie lower. With 2 acac, 1 of the surface's own F has gone to a new site, and that state's energy includes this, on which the methods can differ much. HSE06-D3(BJ), RPBE and rev-vdW-DF2 are less sure here.", "r²SCAN+rVV10": -0.5, "HSE06-D3(BJ)": -0.28, "rev-vdW-DF2": -0.44, "RPBE": 0.73}, {"member": "CrF₃(01-12) at its fivefold site", "note": "[Cr with 2 acac] + Sn(acac)₂ → [Cr with 3 acac] + SnF(acac). With 2 acac, 1 of the surface's own F has gone to a new site, and that state's energy includes this, on which the methods can differ much. With 3 acac, 1 of the surface's own F has gone to a new site, and that state's energy includes this, on which the methods can differ much. By a learned potential, the surface with 2 acac on its Cr atom and 2 F fewer is metastable by about 1.2 eV. HSE06-D3(BJ) and rev-vdW-DF2 are less sure here. Its own record lists a doubt.", "HSE06-D3(BJ)": 0.92, "rev-vdW-DF2": 0.41}, {"member": "FeF₃(01-12) at its fivefold site", "note": "[Fe with 2 acac] + Sn(acac)₂ → [Fe with 3 acac] + SnF(acac). With 3 acac, the Fe atom has moved 6.5 Å from its site, and is already partly removed. By a learned potential, the surface with 2 acac on its Fe atom and 2 F fewer is metastable by about 1.1 eV. HSE06-D3(BJ) is less sure here. Its own record lists a doubt.", "HSE06-D3(BJ)": 0.66, "rev-vdW-DF2": 0.52}, {"member": "GaF₃(01-12) at its fivefold site", "note": "[Ga with 2 acac] + Sn(acac)₂ → [Ga with 3 acac] + SnF(acac). By a learned potential, the surface with 3 acac on its Ga atom and 3 F fewer is metastable by about 2.9 eV.", "HSE06-D3(BJ)": 0.84, "rev-vdW-DF2": 0.67, "RPBE": 1.01}, {"member": "GaF₃(01-12) at its sixfold site", "note": "[Ga with 2 acac] + Sn(acac)₂ → [Ga with 3 acac] + SnF(acac). With 3 acac, the Ga atom has moved 2.1 Å from its site, and is already partly removed. By a learned potential, the surface with 3 acac on its Ga atom and 3 F fewer is metastable by about 2.1 eV. Its own record lists a doubt.", "HSE06-D3(BJ)": 0.67, "rev-vdW-DF2": 0.8, "RPBE": 0.81}, {"member": "GaF₃(01-12) with one added GaF₃ unit", "note": "[Ga with 2 acac] + Sn(acac)₂ → [Ga with 3 acac] + SnF(acac).", "r²SCAN+rVV10": -0.35, "RPBE": 0.92, "ωB97M-V": -0.41}, {"member": "HfF₄(-111)", "note": "[Hf with 3 acac] + Sn(acac)₂ → [Hf with 4 acac] + SnF(acac). With 4 acac, 1 of the surface's own F has gone to a new site, and that state's energy includes this, on which the methods can differ much. By a learned potential, the surface with 4 acac on its Hf atom and 4 F fewer is metastable by about 0.7 eV. This slab ends otherwise than ZrF₄'s of the same face, with two terminal F on the site for one, so their difference isn't the element's. Its own record lists a doubt.", "r²SCAN+rVV10": 0.31, "HSE06-D3(BJ)": 0.46, "rev-vdW-DF2": 0.49, "RPBE": 1.59, "ωB97M-V": 0.2}, {"member": "HfF₄(100)", "note": "[Hf with 3 acac] + Sn(acac)₂ → [Hf with 4 acac] + SnF(acac). With 4 acac, the Hf atom has moved 2.8 Å from its site, and is already partly removed. By a learned potential, the surface with 4 acac on its Hf atom and 4 F fewer is metastable by about 1.5 eV. Its own record lists a doubt.", "r²SCAN+rVV10": 0.68, "HSE06-D3(BJ)": 0.72, "rev-vdW-DF2": 0.48, "RPBE": 0.94, "ωB97M-V": 0.56}, {"member": "HfF₄(100) with one added HfF₄ unit", "note": "[Hf with 3 acac] + Sn(acac)₂ → [Hf with 4 acac] + SnF(acac). It starts from a rebuilt surface, 0.09 eV below the prepared one in r²SCAN+rVV10, in which the Hf atom has 6 F as neighbours. HSE06-D3(BJ), rev-vdW-DF2 and above all RPBE put the prepared surface below the rebuilt one, which shifts their values wherever only one side is rebuilt. With 4 acac, the Hf atom has moved 2.2 Å from its place in the rebuilt surface, and is already partly removed. By a learned potential, the surface with 3 acac on its Hf atom and 3 F fewer is metastable by about 0.3 eV. Its own record lists a doubt.", "r²SCAN+rVV10": 0.23, "HSE06-D3(BJ)": 0.25, "rev-vdW-DF2": 0.24, "ωB97M-V": 0.19}, {"member": "InF₃(01-12)", "note": "[In with 2 acac] + Sn(acac)₂ → [In with 3 acac] + SnF(acac). With 2 acac, 1 of the surface's own F has gone to a new site, and that state's energy includes this, on which the methods can differ much. With 3 acac, 2 of the surface's own F have gone to new sites, and that state's energy includes this, on which the methods can differ much. By a learned potential, the surface with 3 acac on its In atom and 3 F fewer is metastable by about 0.8 eV. Its own record lists a doubt.", "r²SCAN+rVV10": 0.42, "HSE06-D3(BJ)": 0.38, "RPBE": 0.67}, {"member": "LaF₃(0001)", "note": "[La with 2 acac] + Sn(acac)₂ → [La with 3 acac] + SnF(acac). By a learned potential, the surface with 3 acac on its La atom and 3 F fewer is metastable by about 0.9 eV.", "HSE06-D3(BJ)": 0.35, "rev-vdW-DF2": 0.35, "RPBE": 1.34, "ωB97M-V": 0.22}, {"member": "LiF(100)", "note": "[surface] + Sn(acac)₂ → [Li with 1 acac] + SnF(acac).", "r²SCAN+rVV10": 0.81, "HSE06-D3(BJ)": 0.58, "RPBE": 0.82}, {"member": "MgF₂(110)", "note": "[Mg with 1 acac] + Sn(acac)₂ → [Mg with 2 acac] + SnF(acac). By a learned potential, the surface with 2 acac on its Mg atom and 2 F fewer is metastable by about 1.1 eV.", "r²SCAN+rVV10": -0.01, "HSE06-D3(BJ)": -0.01, "rev-vdW-DF2": 0.04, "RPBE": 0.77, "ωB97M-V": -0.06}, {"member": "NiF₂(110)", "note": "[Ni with 1 acac] + Sn(acac)₂ → [Ni with 2 acac] + SnF(acac). With 2 acac, a form with a ligand on a neighbouring atom may lie lower. rev-vdW-DF2 is less sure here.", "rev-vdW-DF2": -0.46}, {"member": "ScF₃(100) at its fivefold site", "note": "[Sc with 2 acac] + Sn(acac)₂ → [Sc with 3 acac] + SnF(acac). With 3 acac, the Sc atom has moved 3.4 Å from its site, and is already partly removed. By a learned potential, the surface with 3 acac on its Sc atom and 3 F fewer is metastable by about 2.7 eV. Its own record lists a doubt.", "r²SCAN+rVV10": 0.9, "HSE06-D3(BJ)": 0.99, "rev-vdW-DF2": 0.87}, {"member": "ScF₃(100) at its sixfold site", "note": "[Sc with 2 acac] + Sn(acac)₂ → [Sc with 3 acac] + SnF(acac). By a learned potential, the surface with 3 acac on its Sc atom and 3 F fewer is metastable by about 1.4 eV. Its own record lists a doubt.", "r²SCAN+rVV10": 0.54, "HSE06-D3(BJ)": 0.66, "rev-vdW-DF2": 0.67, "RPBE": 1.59, "ωB97M-V": 0.49}, {"member": "SnF₄(001)", "note": "[Sn with 3 acac] + Sn(acac)₂ → [Sn with 4 acac] + SnF(acac). With 3 acac, the Sn atom has moved 4.6 Å from its site, and is already partly removed. On the surface SnC₂₀H₂₈O₈ is held as a cation, with a Bader charge of +0.8. With 4 acac, the Sn atom has moved 4.7 Å from its site, and is already partly removed. By a learned potential, the surface with 3 acac on its Sn atom and 3 F fewer is metastable by about 0.8 eV. Its own record lists a doubt.", "r²SCAN+rVV10": -0.26, "HSE06-D3(BJ)": -0.13, "rev-vdW-DF2": -0.24, "RPBE": 0.86, "ωB97M-V": -0.35}, {"member": "SrF₂(111)", "note": "[Sr with 1 acac] + Sn(acac)₂ → [Sr with 2 acac] + SnF(acac). Its own record lists a doubt.", "r²SCAN+rVV10": -0.03, "HSE06-D3(BJ)": -0.04, "rev-vdW-DF2": 0.12, "RPBE": 0.84, "ωB97M-V": -0.02}, {"member": "YF₃(010)", "note": "[Y with 2 acac] + Sn(acac)₂ → [Y with 3 acac] + SnF(acac). By a learned potential, the surface with 3 acac on its Y atom and 3 F fewer is metastable by about 0.6 eV.", "r²SCAN+rVV10": 0.2, "HSE06-D3(BJ)": 0.25, "rev-vdW-DF2": 0.39, "ωB97M-V": 0.14}, {"member": "YF₃(010) with one added YF₃ unit", "note": "[Y with 2 acac] + Sn(acac)₂ → [Y with 3 acac] + SnF(acac).", "rev-vdW-DF2": 0.0}, {"member": "ZnF₂(101)", "note": "[Zn with 1 acac] + Sn(acac)₂ → [Zn with 2 acac] + SnF(acac). By a learned potential, the surface with 2 acac on its Zn atom and 2 F fewer is metastable by about 0.4 eV.", "r²SCAN+rVV10": -0.45, "HSE06-D3(BJ)": -0.37, "rev-vdW-DF2": -0.35, "RPBE": 0.49, "ωB97M-V": -0.44}, {"member": "ZnF₂(110)", "note": "[Zn with 1 acac] + Sn(acac)₂ → [Zn with 2 acac] + SnF(acac). With 2 acac, 1 of the surface's own F has gone to a new site, and that state's energy includes this, on which the methods can differ much.", "r²SCAN+rVV10": -0.35, "rev-vdW-DF2": -0.25, "ωB97M-V": -0.34}, {"member": "ZnF₂(110) with one added ZnF₂ unit", "note": "[Zn with 1 acac] + Sn(acac)₂ → [Zn with 2 acac] + SnF(acac). With 2 acac, the Zn atom has moved 3.0 Å from its site.", "r²SCAN+rVV10": -0.74, "HSE06-D3(BJ)": -0.63, "rev-vdW-DF2": -0.53, "RPBE": 0.36, "ωB97M-V": -0.72}, {"member": "amorphous AlF₃", "note": "No reliable value was found."}, {"member": "amorphous AlOF", "note": "No reliable value was found."}, {"member": "amorphous Al₂O₃ with 7.2 F per nm²", "note": "[Al with 2 acac] + Sn(acac)₂ → [Al with 3 acac] + SnF(acac). With 2 acac, the Al atom has moved 2.8 Å from its site. With 3 acac, the Al atom has moved 2.9 Å from its site. The whole face can rebuild to a lower form. Its own record lists a doubt.", "r²SCAN+rVV10": 0.43, "HSE06-D3(BJ)": 0.34, "rev-vdW-DF2": 0.59, "ωB97M-V": 0.3}, {"member": "amorphous GaF₃", "note": "[Ga with 2 acac] + Sn(acac)₂ → [Ga with 3 acac] + SnF(acac). By a learned potential, the surface with 2 acac on its Ga atom and 2 F fewer is metastable by about 0.3 eV. Its own record lists a doubt.", "r²SCAN+rVV10": -0.01, "HSE06-D3(BJ)": -0.08, "rev-vdW-DF2": -0.07, "RPBE": 0.7, "ωB97M-V": -0.13}, {"member": "amorphous HfF₄", "note": "[Hf with 3 acac] + Sn(acac)₂ → [Hf with 4 acac] + SnF(acac). With 3 acac, 2 of the surface's own F have gone to new sites, and that state's energy includes this, on which the methods can differ much. With 4 acac, the Hf atom has moved 3.8 Å from its site, and is already partly removed. By a learned potential, the surface with 3 acac on its Hf atom and 3 F fewer is metastable by about 0.4 eV. Its own record lists a doubt.", "r²SCAN+rVV10": 0.54, "HSE06-D3(BJ)": 0.44, "rev-vdW-DF2": 0.37, "RPBE": 0.4, "ωB97M-V": 0.64}, {"member": "amorphous HfOF₂", "note": "[Hf with 3 acac] + Sn(acac)₂ → [Hf with 4 acac] + SnF(acac). It starts from a rebuilt surface, 0.24 eV below the prepared one in r²SCAN+rVV10, in which the Hf atom has moved 2.1 Å and has 6 F and 1 O as neighbours. With 3 acac, the Hf atom has moved 2.0 Å from its place in the rebuilt surface. With 4 acac, the Hf atom has moved 2.7 Å from its place in the rebuilt surface. By a learned potential, the surface with 4 acac on its Hf atom and 4 F fewer is metastable by about 0.5 eV. Its own record lists a doubt.", "r²SCAN+rVV10": 0.45, "HSE06-D3(BJ)": 0.54, "rev-vdW-DF2": 0.59, "RPBE": 1.95, "ωB97M-V": 0.48}, {"member": "amorphous HfO₂ with 6.7 F per nm²", "note": "[Hf with 3 acac] + Sn(acac)₂ → [Hf with 4 acac] + SnF(acac). It starts from a rebuilt surface, 0.21 eV below the prepared one in r²SCAN+rVV10, in which the Hf atom has 5 F and 1 O as neighbours. An O and an F beside that atom have traded sites. With 3 acac, 1 of the surface's own O has changed site. That state's energy includes this, on which the methods can differ much. With 4 acac, 1 of the surface's own O has changed site. That state's energy includes this, on which the methods can differ much. The whole face can rebuild to a lower form. Its own record lists a doubt.", "r²SCAN+rVV10": 0.52, "HSE06-D3(BJ)": 0.44, "rev-vdW-DF2": 0.61, "RPBE": 1.72, "ωB97M-V": 0.36}, {"member": "amorphous ZrF₄", "note": "No reliable value was found."}, {"member": "fluorinated anatase TiO₂(101), with 10.3 F per nm²", "note": "[Ti with 3 acac] + Sn(acac)₂ → [Ti with 4 acac] + SnF(acac). With 3 acac, 1 of the surface's own O has changed site. That state's energy includes this, on which the methods can differ much. With 3 acac, the Ti atom has moved 2.8 Å from its site, and is already partly removed. With 4 acac, 1 of the surface's own O has changed site. That state's energy includes this, on which the methods can differ much. With 4 acac, the Ti atom has moved 3.0 Å from its site, and is already partly removed. Its own record lists a doubt.", "HSE06-D3(BJ)": 0.47, "rev-vdW-DF2": 0.48, "RPBE": 1.79, "ωB97M-V": 0.34}, {"member": "fluorinated bixbyite In₂O₃(111), with 3.4 F per nm²", "note": "[In with 2 acac] + Sn(acac)₂ → [In with 3 acac] + SnF(acac). With 2 acac, 2 of the surface's own F have gone to new sites, and that state's energy includes this, on which the methods can differ much. With 3 acac, 3 of the surface's own F have gone to new sites, and that state's energy includes this, on which the methods can differ much. By a learned potential, the surface with 3 acac on its In atom and 3 F fewer is metastable by about 1.6 eV.", "r²SCAN+rVV10": 0.36, "HSE06-D3(BJ)": 0.27, "rev-vdW-DF2": 0.5, "RPBE": 1.45, "ωB97M-V": 0.28}, {"member": "fluorinated bixbyite Y₂O₃(111), with 3.1 F per nm²", "note": "No reliable value was found."}, {"member": "fluorinated monoclinic HfO₂(-111), with 18.3 F per nm²", "note": "[Hf with 3 acac] + Sn(acac)₂ → [Hf with 4 acac] + SnF(acac). It starts from a rebuilt surface, 1.19 eV below the prepared one in r²SCAN+rVV10, in which the Hf atom has already come out onto the surface, 6.3 Å from its site, and has 6 F as neighbours. An O and an F have also traded sites 8 Å from that atom, which gives 0.2 eV of that gain. With 3 acac, 1 of the surface's own O has changed site. That state's energy includes this, on which the methods can differ much. With 3 acac, the Hf atom has moved 6.4 Å from its place in the rebuilt surface. With 4 acac, 1 of the surface's own O has changed site. That state's energy includes this, on which the methods can differ much. With 4 acac, the Hf atom has moved 6.4 Å from its place in the rebuilt surface. By a learned potential, the surface with 4 acac on its Hf atom and 4 F fewer is metastable by about 0.4 eV. The whole face can rebuild to a lower form. Its own record lists a doubt.", "r²SCAN+rVV10": 0.47, "HSE06-D3(BJ)": 0.48, "rev-vdW-DF2": 0.53, "RPBE": 1.65}, {"member": "fluorinated monoclinic ZrO₂(-111), with 18.0 F per nm²", "note": "[Zr with 3 acac] + Sn(acac)₂ → [Zr with 4 acac] + SnF(acac). It starts from a rebuilt surface, 0.85 eV below the prepared one in r²SCAN+rVV10, in which the Zr atom has already come out onto the surface, 6.4 Å from its site, and has 6 F as neighbours. An O and an F have also traded sites 8 Å from that atom, which gives 0.2 eV of that gain. With 3 acac, 1 of the surface's own O has changed site. That state's energy includes this, on which the methods can differ much. With 3 acac, the Zr atom has moved 6.5 Å from its place in the rebuilt surface. With 4 acac, 1 of the surface's own O has changed site. That state's energy includes this, on which the methods can differ much. With 4 acac, the Zr atom has moved 6.4 Å from its place in the rebuilt surface. By a learned potential, the surface with 4 acac on its Zr atom and 4 F fewer is metastable by about 0.5 eV. The whole face can rebuild to a lower form. Its own record lists a doubt.", "r²SCAN+rVV10": 0.43, "HSE06-D3(BJ)": 0.46, "rev-vdW-DF2": 0.49, "RPBE": 1.58, "ωB97M-V": 0.34}, {"member": "fluorinated rutile SnO₂(110), with 9.3 F per nm²", "note": "[Sn with 3 acac] + Sn(acac)₂ → [Sn with 4 acac] + SnF(acac). With 3 acac, 2 of the surface's own O have changed site. That state's energy includes this, on which the methods can differ much. With 3 acac, the Sn atom has moved 6.3 Å from its site, and is already partly removed. With 4 acac, 2 of the surface's own O have changed site. That state's energy includes this, on which the methods can differ much. With 4 acac, the Sn atom has moved 6.3 Å from its site, and is already partly removed. By a learned potential, the surface with 3 acac on its Sn atom and 3 F fewer is metastable by about 0.4 eV. Its own record lists a doubt.", "r²SCAN+rVV10": 0.65, "rev-vdW-DF2": 0.69}, {"member": "fluorinated wurtzite ZnO(10-10), with 11.9 F per nm²", "note": "[Zn with 1 acac] + Sn(acac)₂ → [Zn with 2 acac] + SnF(acac). With 1 acac, 1 of the surface's own O has changed site. That state's energy includes this, on which the methods can differ much. With 2 acac, 1 of the surface's own F has gone to a new site, and that state's energy includes this, on which the methods can differ much. The whole face can rebuild to a lower form. Its own record lists a doubt.", "r²SCAN+rVV10": -0.42, "RPBE": 1.03, "ωB97M-V": -0.36}, {"member": "fluorinated α-Al₂O₃(0001), with 10.2 F per nm²", "note": "[Al with 2 acac] + Sn(acac)₂ → [Al with 3 acac] + SnF(acac). It starts from a rebuilt surface, 0.97 eV below the prepared one in r²SCAN+rVV10, in which the Al atom has moved 5.5 Å and has 3 F and 3 O as neighbours. With 3 acac, 1 of the surface's own F has gone to a new site, and that state's energy includes this, on which the methods can differ much. By a learned potential, the surface with 3 acac on its Al atom and 3 F fewer is metastable by about 0.5 eV. Its own record lists a doubt.", "r²SCAN+rVV10": -0.06, "HSE06-D3(BJ)": -0.07, "rev-vdW-DF2": 0.03, "RPBE": 1.15}, {"member": "fluorinated α-Al₂O₃(0001), with 15.3 F per nm²", "note": "[Al with 2 acac] + Sn(acac)₂ → [Al with 3 acac] + SnF(acac). With 2 acac, the Al atom has moved 3.1 Å from its site, and is already partly removed. With 3 acac, the Al atom has moved 5.3 Å from its site, and is already partly removed. By a learned potential, the surface with 3 acac on its Al atom and 3 F fewer is metastable by about 0.7 eV. Its own record lists a doubt.", "r²SCAN+rVV10": 0.34, "rev-vdW-DF2": 0.34, "RPBE": 0.9, "ωB97M-V": 0.29}, {"member": "fluorinated β-Ga₂O₃(010), with 11.6 F per nm²", "note": "No reliable value was found."}, {"member": "α-AlF₃(01-12) at its fivefold site", "note": "[Al with 2 acac] + Sn(acac)₂ → [Al with 3 acac] + SnF(acac). With 3 acac, the Al atom has moved 2.3 Å from its site, and is already partly removed. By a learned potential, the surface with 3 acac on its Al atom and 3 F fewer is metastable by about 2.1 eV. Its own record lists a doubt.", "HSE06-D3(BJ)": 0.93, "rev-vdW-DF2": 0.92, "ωB97M-V": 1.08}, {"member": "α-AlF₃(01-12) at its sixfold site", "note": "[Al with 2 acac] + Sn(acac)₂ → [Al with 3 acac] + SnF(acac). By a learned potential, the surface with 3 acac on its Al atom and 3 F fewer is metastable by about 1.8 eV. Its own record lists a doubt.", "r²SCAN+rVV10": 0.64, "HSE06-D3(BJ)": 0.45, "RPBE": 0.62, "ωB97M-V": 0.64}, {"member": "α-AlF₃(01-12) with one added AlF₃ unit", "note": "[Al with 2 acac] + Sn(acac)₂ → [Al with 3 acac] + SnF(acac). With 3 acac, the Al atom has moved 2.0 Å from its site. By a learned potential, the surface with 3 acac on its Al atom and 3 F fewer is metastable by about 0.8 eV.", "r²SCAN+rVV10": -0.47, "HSE06-D3(BJ)": -0.39, "rev-vdW-DF2": -0.3, "RPBE": 0.87, "ωB97M-V": -0.58}, {"member": "α-AlF₃(11-20)", "note": "[Al with 2 acac] + Sn(acac)₂ → [Al with 3 acac] + SnF(acac). By a learned potential, the surface with 3 acac on its Al atom and 3 F fewer is metastable by about 1.5 eV.", "r²SCAN+rVV10": 0.1, "HSE06-D3(BJ)": 0.27, "rev-vdW-DF2": 0.25, "RPBE": 1.43, "ωB97M-V": 0.04}, {"member": "β-PbF₂(111)", "note": "[Pb with 1 acac] + Sn(acac)₂ → [Pb with 2 acac] + SnF(acac). With 1 acac, 1 of the surface's own F has gone to a new site, and that state's energy includes this, on which the methods can differ much. With 2 acac, 1 of the surface's own F has gone to a new site, and that state's energy includes this, on which the methods can differ much. With a first anionic ligand this site rebuilds locally, which in three cases gained only 0.1 to 0.2 eV in r²SCAN+rVV10. The other methods probably differ mostly over that, and not over the exchange. The vacancy rebuilds likewise. The whole face can rebuild to a lower form. Its own record lists a doubt.", "r²SCAN+rVV10": -0.24, "HSE06-D3(BJ)": -0.37, "rev-vdW-DF2": -0.23, "ωB97M-V": -0.29}, {"member": "β-ZrF₄(-111)", "note": "[Zr with 3 acac] + Sn(acac)₂ → [Zr with 4 acac] + SnF(acac). With 3 acac, the Zr atom has moved 3.1 Å from its site, and is already partly removed. With 4 acac, the Zr atom has moved 2.6 Å from its site, and is already partly removed. By a learned potential, the surface with 4 acac on its Zr atom and 4 F fewer is metastable by about 0.5 eV.", "r²SCAN+rVV10": 0.23, "rev-vdW-DF2": 0.37, "RPBE": 1.7, "ωB97M-V": 0.14}, {"member": "β-ZrF₄(100)", "note": "[Zr with 3 acac] + Sn(acac)₂ → [Zr with 4 acac] + SnF(acac). With 4 acac, the Zr atom has moved 2.8 Å from its site, and is already partly removed. By a learned potential, the surface with 4 acac on its Zr atom and 4 F fewer is metastable by about 1.0 eV. Its own record lists a doubt.", "HSE06-D3(BJ)": 0.62, "rev-vdW-DF2": 0.37, "ωB97M-V": 0.49}, {"member": "β-ZrF₄(100) with one added ZrF₄ unit", "note": "[Zr with 3 acac] + Sn(acac)₂ → [Zr with 4 acac] + SnF(acac). It starts from a rebuilt surface, 0.06 eV below the prepared one in r²SCAN+rVV10, in which the Zr atom has 6 F as neighbours. HSE06-D3(BJ), rev-vdW-DF2 and above all RPBE put the prepared surface below the rebuilt one, which shifts their values wherever only one side is rebuilt. With 4 acac, the Zr atom has moved 2.2 Å from its place in the rebuilt surface, and is already partly removed. By a learned potential, the surface with 3 acac on its Zr atom and 3 F fewer is metastable by about 0.3 eV. Its own record lists a doubt.", "r²SCAN+rVV10": 0.18, "HSE06-D3(BJ)": 0.23, "rev-vdW-DF2": 0.2, "ωB97M-V": 0.18}]}, {"quantity": "the energy of the whole removal from this site by that reagent, in eV", "methods_and_checks": ["A model of a step in thermal atomic layer etching. Materials and reagents are varied systematically, so this pair needn't be a known or workable etch. Each value is the energy of its equation's right side less the left, so a large positive one is a very unfavourable step. What isn't in square brackets is a gas. Each gas is the one written molecule, though some would condense or form dimers, as those of Al and Ga do strongly. Plane-wave PAW DFT, with no zero-point terms. Learned potentials proposed the structures, r²SCAN+rVV10 converged them, and any other method is a single point on those. RPBE has no dispersion term, so can put a state that dispersion binds, as it does a large adsorbed molecule, far too high. This sort missed our check against the temperatures at which chlorosilanes and TiCl₄ begin to etch fluoride powders, which tests only an order. Over 17 cases, the energy of an atom's whole removal from one flat face in r²SCAN+rVV10 put 28 of 38 like pairs (74%) in the measured order, where the mark was 75% and chance gives 50%. Those cases rest on seven slabs, and no other ligand or sort of surface was tested. With two or more ligands on the atom, one search alone can miss a far lower form. "], "members": [{"member": "BaF₂(111)", "note": "[surface] + 2 Sn(acac)₂ → [vacancy] + Ba(acac)₂ + 2 SnF(acac).", "r²SCAN+rVV10": 5.08, "HSE06-D3(BJ)": 4.84, "rev-vdW-DF2": 4.66, "RPBE": 2.96, "ωB97M-V": 5.2}, {"member": "CaF₂(111)", "note": "[surface] + 2 Sn(acac)₂ → [vacancy] + Ca(acac)₂ + 2 SnF(acac). Its own record lists a doubt.", "r²SCAN+rVV10": 4.93, "HSE06-D3(BJ)": 4.73, "rev-vdW-DF2": 4.4, "RPBE": 2.74, "ωB97M-V": 5.03}, {"member": "CdF₂(111)", "note": "[surface] + 2 Sn(acac)₂ → [vacancy] + Cd(acac)₂ + 2 SnF(acac).", "r²SCAN+rVV10": 3.51, "HSE06-D3(BJ)": 2.92, "rev-vdW-DF2": 2.72, "ωB97M-V": 3.48}, {"member": "CoF₂(110)", "note": "[surface] + 2 Sn(acac)₂ → [vacancy] + Co(acac)₂ + 2 SnF(acac). In r²SCAN+rVV10 another spin of Co(acac)₂ lies within 0.3 eV, which the other methods didn't calculate and may prefer. In r²SCAN+rVV10 the vacancy can heal by 0.5 eV. HSE06-D3(BJ), RPBE and rev-vdW-DF2 are less sure here.", "r²SCAN+rVV10": 2.4, "HSE06-D3(BJ)": 2.17, "rev-vdW-DF2": 1.42, "RPBE": -0.23}, {"member": "CrF₃(01-12) at its fivefold site", "note": "[surface] + 3 Sn(acac)₂ → [vacancy] + Cr(acac)₃ + 3 SnF(acac). In r²SCAN+rVV10 the vacancy can heal by 1.5 eV. HSE06-D3(BJ) and rev-vdW-DF2 are less sure here. Its own record lists a doubt. ", "r²SCAN+rVV10": 3.07, "HSE06-D3(BJ)": 2.94, "rev-vdW-DF2": 2.12}, {"member": "FeF₃(01-12) at its fivefold site", "note": "[surface] + 3 Sn(acac)₂ → [vacancy] + Fe(acac)₃ + 3 SnF(acac). In r²SCAN+rVV10 another spin of Fe(acac)₃ lies within 0.3 eV, which the other methods didn't calculate and may prefer. In r²SCAN+rVV10 the vacancy can heal by 0.5 eV. HSE06-D3(BJ) is less sure here. Its own record lists a doubt.", "r²SCAN+rVV10": 2.94, "HSE06-D3(BJ)": 2.54, "rev-vdW-DF2": 2.21, "RPBE": 0.68, "ωB97M-V": 3.04}, {"member": "GaF₃(01-12) at its fivefold site", "note": "[surface] + 3 Sn(acac)₂ → [vacancy] + Ga(acac)₃ + 3 SnF(acac). In r²SCAN+rVV10 the vacancy can heal by 1.1 eV.", "r²SCAN+rVV10": 2.79, "HSE06-D3(BJ)": 2.39, "rev-vdW-DF2": 2.05, "RPBE": 0.42, "ωB97M-V": 2.73}, {"member": "GaF₃(01-12) at its sixfold site", "note": "[surface] + 3 Sn(acac)₂ → [vacancy] + Ga(acac)₃ + 3 SnF(acac). In r²SCAN+rVV10 the vacancy can heal by 1.0 eV. Its own record lists a doubt.", "HSE06-D3(BJ)": 2.26, "rev-vdW-DF2": 1.94, "RPBE": 0.2, "ωB97M-V": 2.57}, {"member": "GaF₃(01-12) with one added GaF₃ unit", "note": "[surface] + 3 Sn(acac)₂ → [vacancy] + Ga(acac)₃ + 3 SnF(acac).", "r²SCAN+rVV10": 1.03, "HSE06-D3(BJ)": 0.64, "rev-vdW-DF2": 0.47, "RPBE": -0.92}, {"member": "HfF₄(-111)", "note": "[surface] + 4 Sn(acac)₂ → [vacancy] + Hf(acac)₄ + 4 SnF(acac). This slab ends otherwise than ZrF₄'s of the same face, with two terminal F on the site for one, so their difference isn't the element's. Its own record lists a doubt.", "r²SCAN+rVV10": 2.0, "HSE06-D3(BJ)": 1.94, "rev-vdW-DF2": 1.65, "ωB97M-V": 1.92}, {"member": "HfF₄(100)", "note": "[surface] + 4 Sn(acac)₂ → [vacancy] + Hf(acac)₄ + 4 SnF(acac). Its own record lists a doubt.", "r²SCAN+rVV10": 2.69, "HSE06-D3(BJ)": 2.37, "rev-vdW-DF2": 1.99, "RPBE": 0.43, "ωB97M-V": 2.65}, {"member": "HfF₄(100) with one added HfF₄ unit", "note": "[surface] + 4 Sn(acac)₂ → [vacancy] + Hf(acac)₄ + 4 SnF(acac). It starts from a rebuilt surface, 0.09 eV below the prepared one in r²SCAN+rVV10, in which the Hf atom has 6 F as neighbours. HSE06-D3(BJ), rev-vdW-DF2 and above all RPBE put the prepared surface below the rebuilt one, which shifts their values wherever only one side is rebuilt. Its own record lists a doubt.", "r²SCAN+rVV10": 1.25, "ωB97M-V": 1.24}, {"member": "InF₃(01-12)", "note": "[surface] + 3 Sn(acac)₂ → [vacancy] + In(acac)₃ + 3 SnF(acac). Its own record lists a doubt.", "r²SCAN+rVV10": 2.48, "rev-vdW-DF2": 1.79, "RPBE": 0.14, "ωB97M-V": 2.43}, {"member": "LaF₃(0001)", "note": "[surface] + 3 Sn(acac)₂ → [vacancy] + La(acac)₃ + 3 SnF(acac).", "r²SCAN+rVV10": 4.98, "HSE06-D3(BJ)": 4.37, "rev-vdW-DF2": 4.09, "ωB97M-V": 5.08}, {"member": "LiF(100)", "note": "[surface] + Sn(acac)₂ → [vacancy] + Li(acac) + SnF(acac).", "r²SCAN+rVV10": 3.24, "HSE06-D3(BJ)": 3.23, "rev-vdW-DF2": 2.9, "ωB97M-V": 3.17}, {"member": "MgF₂(110)", "note": "[surface] + 2 Sn(acac)₂ → [vacancy] + Mg(acac)₂ + 2 SnF(acac). In r²SCAN+rVV10 the vacancy can heal by 1.0 eV.", "r²SCAN+rVV10": 4.16, "HSE06-D3(BJ)": 3.86, "rev-vdW-DF2": 3.56, "RPBE": 2.03, "ωB97M-V": 4.02}, {"member": "NiF₂(110)", "note": "[surface] + 2 Sn(acac)₂ → [vacancy] + Ni(acac)₂ + 2 SnF(acac). In r²SCAN+rVV10 another spin of Ni(acac)₂ lies within 0.3 eV, which the other methods didn't calculate and may prefer. The Ni ion's spin changes, on which methods differ much. In r²SCAN+rVV10 the vacancy can heal by 0.9 eV. HSE06-D3(BJ) and rev-vdW-DF2 are less sure here.", "r²SCAN+rVV10": 3.19, "HSE06-D3(BJ)": 3.09, "RPBE": 0.09, "ωB97M-V": 3.59}, {"member": "ScF₃(100) at its fivefold site", "note": "[surface] + 3 Sn(acac)₂ → [vacancy] + Sc(acac)₃ + 3 SnF(acac). In r²SCAN+rVV10 the vacancy can heal by 0.5 eV. Its own record lists a doubt.", "r²SCAN+rVV10": 3.07, "HSE06-D3(BJ)": 3.51, "rev-vdW-DF2": 3.02, "RPBE": 2.48, "ωB97M-V": 3.14}, {"member": "ScF₃(100) at its sixfold site", "note": "[surface] + 3 Sn(acac)₂ → [vacancy] + Sc(acac)₃ + 3 SnF(acac). Its own record lists a doubt.", "r²SCAN+rVV10": 2.61, "HSE06-D3(BJ)": 3.06, "rev-vdW-DF2": 2.58, "ωB97M-V": 2.64}, {"member": "SnF₄(001)", "note": "[surface] + 4 Sn(acac)₂ → [vacancy] + Sn(acac)₄ + 4 SnF(acac). Its own record lists a doubt.", "r²SCAN+rVV10": 3.88, "HSE06-D3(BJ)": 3.61, "rev-vdW-DF2": 2.82, "RPBE": 1.35, "ωB97M-V": 3.76}, {"member": "SrF₂(111)", "note": "[surface] + 2 Sn(acac)₂ → [vacancy] + Sr(acac)₂ + 2 SnF(acac). Its own record lists a doubt.", "r²SCAN+rVV10": 5.35, "HSE06-D3(BJ)": 5.11, "rev-vdW-DF2": 4.87, "RPBE": 3.21, "ωB97M-V": 5.42}, {"member": "YF₃(010)", "note": "[surface] + 3 Sn(acac)₂ → [vacancy] + Y(acac)₃ + 3 SnF(acac).", "r²SCAN+rVV10": 4.5, "HSE06-D3(BJ)": 3.83, "rev-vdW-DF2": 3.69, "RPBE": 1.19, "ωB97M-V": 4.59}, {"member": "YF₃(010) with one added YF₃ unit", "note": "[surface] + 3 Sn(acac)₂ → [vacancy] + Y(acac)₃ + 3 SnF(acac).", "r²SCAN+rVV10": 1.43, "HSE06-D3(BJ)": 1.19, "rev-vdW-DF2": 1.09, "RPBE": -0.41, "ωB97M-V": 1.34}, {"member": "ZnF₂(101)", "note": "[surface] + 2 Sn(acac)₂ → [vacancy] + Zn(acac)₂ + 2 SnF(acac).", "r²SCAN+rVV10": 2.16, "HSE06-D3(BJ)": 1.93, "rev-vdW-DF2": 1.68, "RPBE": 0.4, "ωB97M-V": 2.15}, {"member": "ZnF₂(110)", "note": "[surface] + 2 Sn(acac)₂ → [vacancy] + Zn(acac)₂ + 2 SnF(acac). In r²SCAN+rVV10 the vacancy can heal by 0.7 eV.", "r²SCAN+rVV10": 2.47, "HSE06-D3(BJ)": 2.03, "rev-vdW-DF2": 1.78, "RPBE": 0.17, "ωB97M-V": 2.4}, {"member": "ZnF₂(110) with one added ZnF₂ unit", "note": "[surface] + 2 Sn(acac)₂ → [vacancy] + Zn(acac)₂ + 2 SnF(acac).", "r²SCAN+rVV10": 1.0, "HSE06-D3(BJ)": 0.6, "rev-vdW-DF2": 0.47, "RPBE": -0.94, "ωB97M-V": 0.95}, {"member": "amorphous AlF₃", "note": "[surface] + 3 Sn(acac)₂ → [vacancy] + Al(acac)₃ + 3 SnF(acac). Its own record lists a doubt.", "r²SCAN+rVV10": 2.49, "HSE06-D3(BJ)": 2.07, "rev-vdW-DF2": 2.0, "RPBE": 0.52, "ωB97M-V": 2.42}, {"member": "amorphous AlOF", "note": "[surface] + 3 Sn(acac)₂ → [vacancy] + Al(acac)₃ + 3 SnF(acac). It starts from a rebuilt surface, 0.21 eV below the prepared one in r²SCAN+rVV10, in which the Al atom has 4 F and 2 O as neighbours. An O and an F have also traded sites about 5 Å from that atom, which gives 0.05 eV of that gain. Around the vacancy, 1 of the surface's own O has changed site. That state's energy includes this, on which the methods can differ much. In r²SCAN+rVV10 the vacancy can heal by 0.8 eV. Its own record lists a doubt.", "r²SCAN+rVV10": 3.67, "HSE06-D3(BJ)": 3.38, "rev-vdW-DF2": 2.9, "ωB97M-V": 3.63}, {"member": "amorphous Al₂O₃ with 7.2 F per nm²", "note": "[surface] + 3 Sn(acac)₂ → [vacancy] + Al(acac)₃ + 3 SnF(acac). The whole face can rebuild to a lower form. Its own record lists a doubt.", "r²SCAN+rVV10": 1.42, "HSE06-D3(BJ)": 1.35, "rev-vdW-DF2": 1.07, "RPBE": -0.15, "ωB97M-V": 1.37}, {"member": "amorphous GaF₃", "note": "[surface] + 3 Sn(acac)₂ → [vacancy] + Ga(acac)₃ + 3 SnF(acac). In r²SCAN+rVV10 the vacancy can heal by 0.1 eV. Its own record lists a doubt.", "r²SCAN+rVV10": 1.14, "HSE06-D3(BJ)": 0.93, "rev-vdW-DF2": 0.77, "RPBE": -0.18, "ωB97M-V": 1.17}, {"member": "amorphous HfF₄", "note": "[surface] + 4 Sn(acac)₂ → [vacancy] + Hf(acac)₄ + 4 SnF(acac). Its own record lists a doubt.", "r²SCAN+rVV10": 2.04, "HSE06-D3(BJ)": 1.87}, {"member": "amorphous HfOF₂", "note": "[surface] + 4 Sn(acac)₂ → [vacancy] + Hf(acac)₄ + 4 SnF(acac). It starts from a rebuilt surface, 0.24 eV below the prepared one in r²SCAN+rVV10, in which the Hf atom has moved 2.1 Å and has 6 F and 1 O as neighbours. Its own record lists a doubt.", "r²SCAN+rVV10": 2.23, "HSE06-D3(BJ)": 1.79, "rev-vdW-DF2": 1.55, "ωB97M-V": 2.25}, {"member": "amorphous HfO₂ with 6.7 F per nm²", "note": "[surface] + 4 Sn(acac)₂ → [vacancy] + Hf(acac)₄ + 4 SnF(acac). It starts from a rebuilt surface, 0.21 eV below the prepared one in r²SCAN+rVV10, in which the Hf atom has 5 F and 1 O as neighbours. An O and an F beside that atom have traded sites. Around the vacancy, 1 of the surface's own O has changed site. That state's energy includes this, on which the methods can differ much. The whole face can rebuild to a lower form. Its own record lists a doubt.", "r²SCAN+rVV10": 3.57, "HSE06-D3(BJ)": 3.41, "rev-vdW-DF2": 2.94, "RPBE": 1.59, "ωB97M-V": 3.63}, {"member": "amorphous ZrF₄", "note": "[surface] + 4 Sn(acac)₂ → [vacancy] + Zr(acac)₄ + 4 SnF(acac). Its own record lists a doubt.", "HSE06-D3(BJ)": 1.99, "rev-vdW-DF2": 1.78, "ωB97M-V": 2.12}, {"member": "fluorinated anatase TiO₂(101), with 10.3 F per nm²", "note": "[surface] + 4 Sn(acac)₂ → [vacancy] + Ti(acac)₄ + 4 SnF(acac). Around the vacancy, 1 of the surface's own O has changed site. That state's energy includes this, on which the methods can differ much. Its own record lists a doubt.", "r²SCAN+rVV10": 4.06, "HSE06-D3(BJ)": 4.29, "rev-vdW-DF2": 3.45, "ωB97M-V": 4.29}, {"member": "fluorinated bixbyite In₂O₃(111), with 3.4 F per nm²", "note": "[surface] + 3 Sn(acac)₂ → [vacancy] + In(acac)₃ + 3 SnF(acac).", "r²SCAN+rVV10": 4.28, "HSE06-D3(BJ)": 3.88, "rev-vdW-DF2": 3.49, "ωB97M-V": 4.43}, {"member": "fluorinated bixbyite Y₂O₃(111), with 3.1 F per nm²", "note": "[surface] + 3 Sn(acac)₂ → [vacancy] + Y(acac)₃ + 3 SnF(acac).", "r²SCAN+rVV10": 6.5, "HSE06-D3(BJ)": 6.18, "rev-vdW-DF2": 5.76, "RPBE": 3.51, "ωB97M-V": 6.77}, {"member": "fluorinated monoclinic HfO₂(-111), with 18.3 F per nm²", "note": "[surface] + 4 Sn(acac)₂ → [vacancy] + Hf(acac)₄ + 4 SnF(acac). It starts from a rebuilt surface, 1.19 eV below the prepared one in r²SCAN+rVV10, in which the Hf atom has already come out onto the surface, 6.3 Å from its site, and has 6 F as neighbours. An O and an F have also traded sites 8 Å from that atom, which gives 0.2 eV of that gain. The whole face can rebuild to a lower form. Its own record lists a doubt.", "r²SCAN+rVV10": 1.82, "HSE06-D3(BJ)": 1.73, "rev-vdW-DF2": 1.49, "RPBE": 0.65, "ωB97M-V": 1.83}, {"member": "fluorinated monoclinic ZrO₂(-111), with 18.0 F per nm²", "note": "[surface] + 4 Sn(acac)₂ → [vacancy] + Zr(acac)₄ + 4 SnF(acac). It starts from a rebuilt surface, 0.85 eV below the prepared one in r²SCAN+rVV10, in which the Zr atom has already come out onto the surface, 6.4 Å from its site, and has 6 F as neighbours. An O and an F have also traded sites 8 Å from that atom, which gives 0.2 eV of that gain. The whole face can rebuild to a lower form. Its own record lists a doubt.", "r²SCAN+rVV10": 1.82, "HSE06-D3(BJ)": 1.72, "rev-vdW-DF2": 1.49, "RPBE": 0.6, "ωB97M-V": 1.85}, {"member": "fluorinated rutile SnO₂(110), with 9.3 F per nm²", "note": "[surface] + 4 Sn(acac)₂ → [vacancy] + Sn(acac)₄ + 4 SnF(acac). Its own record lists a doubt.", "r²SCAN+rVV10": 5.27, "HSE06-D3(BJ)": 5.3, "rev-vdW-DF2": 4.23, "RPBE": 2.55, "ωB97M-V": 5.45}, {"member": "fluorinated wurtzite ZnO(10-10), with 11.9 F per nm²", "note": "[surface] + 2 Sn(acac)₂ → [vacancy] + Zn(acac)₂ + 2 SnF(acac). Around the vacancy, 1 of the surface's own O has changed site. That state's energy includes this, on which the methods can differ much. The whole face can rebuild to a lower form. Its own record lists a doubt.", "r²SCAN+rVV10": 1.2, "HSE06-D3(BJ)": 1.04, "rev-vdW-DF2": 0.9, "RPBE": -0.25, "ωB97M-V": 1.22}, {"member": "fluorinated α-Al₂O₃(0001), with 10.2 F per nm²", "note": "[surface] + 3 Sn(acac)₂ → [vacancy] + Al(acac)₃ + 3 SnF(acac). It starts from a rebuilt surface, 0.97 eV below the prepared one in r²SCAN+rVV10, in which the Al atom has moved 5.5 Å and has 3 F and 3 O as neighbours. Its own record lists a doubt.", "r²SCAN+rVV10": 2.56, "HSE06-D3(BJ)": 2.43, "rev-vdW-DF2": 2.2, "RPBE": 0.95, "ωB97M-V": 2.52}, {"member": "fluorinated α-Al₂O₃(0001), with 15.3 F per nm²", "note": "[surface] + 3 Sn(acac)₂ → [vacancy] + Al(acac)₃ + 3 SnF(acac). Its own record lists a doubt.", "r²SCAN+rVV10": 2.96, "HSE06-D3(BJ)": 2.74, "rev-vdW-DF2": 2.32, "RPBE": 0.54, "ωB97M-V": 2.89}, {"member": "fluorinated β-Ga₂O₃(010), with 11.6 F per nm²", "note": "[surface] + 3 Sn(acac)₂ → [vacancy] + Ga(acac)₃ + 3 SnF(acac). In r²SCAN+rVV10 the vacancy can heal by 1.2 eV. The whole face can rebuild to a lower form. Its own record lists a doubt.", "r²SCAN+rVV10": 3.01, "HSE06-D3(BJ)": 2.51, "rev-vdW-DF2": 2.3, "RPBE": 0.35, "ωB97M-V": 3.09}, {"member": "α-AlF₃(01-12) at its fivefold site", "note": "[surface] + 3 Sn(acac)₂ → [vacancy] + Al(acac)₃ + 3 SnF(acac). In r²SCAN+rVV10 the vacancy can heal by 0.7 eV. Its own record lists a doubt.", "r²SCAN+rVV10": 3.79, "HSE06-D3(BJ)": 3.37, "rev-vdW-DF2": 3.07, "RPBE": 1.33, "ωB97M-V": 3.68}, {"member": "α-AlF₃(01-12) at its sixfold site", "note": "[surface] + 3 Sn(acac)₂ → [vacancy] + Al(acac)₃ + 3 SnF(acac). In r²SCAN+rVV10 the vacancy can heal by 0.8 eV. Its own record lists a doubt.", "r²SCAN+rVV10": 3.86, "HSE06-D3(BJ)": 3.44, "rev-vdW-DF2": 3.12, "RPBE": 1.41, "ωB97M-V": 3.74}, {"member": "α-AlF₃(01-12) with one added AlF₃ unit", "note": "[surface] + 3 Sn(acac)₂ → [vacancy] + Al(acac)₃ + 3 SnF(acac).", "r²SCAN+rVV10": 1.61, "HSE06-D3(BJ)": 1.33, "RPBE": -0.09}, {"member": "α-AlF₃(11-20)", "note": "[surface] + 3 Sn(acac)₂ → [vacancy] + Al(acac)₃ + 3 SnF(acac). In r²SCAN+rVV10 the vacancy can heal by 0.9 eV.", "r²SCAN+rVV10": 2.38, "HSE06-D3(BJ)": 2.05, "rev-vdW-DF2": 1.83, "ωB97M-V": 2.27}, {"member": "β-PbF₂(111)", "note": "[surface] + 2 Sn(acac)₂ → [vacancy] + Pb(acac)₂ + 2 SnF(acac). With a first anionic ligand this site rebuilds locally, which in three cases gained only 0.1 to 0.2 eV in r²SCAN+rVV10. The other methods probably differ mostly over that, and not over the exchange. The vacancy rebuilds likewise. The whole face can rebuild to a lower form. Its own record lists a doubt.", "r²SCAN+rVV10": 2.04, "HSE06-D3(BJ)": 2.4, "rev-vdW-DF2": 2.61, "RPBE": 2.09, "ωB97M-V": 2.14}, {"member": "β-ZrF₄(-111)", "note": "[surface] + 4 Sn(acac)₂ → [vacancy] + Zr(acac)₄ + 4 SnF(acac).", "r²SCAN+rVV10": 1.9, "rev-vdW-DF2": 1.42, "RPBE": 0.23, "ωB97M-V": 1.89}, {"member": "β-ZrF₄(100)", "note": "[surface] + 4 Sn(acac)₂ → [vacancy] + Zr(acac)₄ + 4 SnF(acac). Its own record lists a doubt.", "r²SCAN+rVV10": 2.61, "HSE06-D3(BJ)": 2.36, "rev-vdW-DF2": 1.96, "RPBE": 0.36, "ωB97M-V": 2.63}, {"member": "β-ZrF₄(100) with one added ZrF₄ unit", "note": "[surface] + 4 Sn(acac)₂ → [vacancy] + Zr(acac)₄ + 4 SnF(acac). It starts from a rebuilt surface, 0.06 eV below the prepared one in r²SCAN+rVV10, in which the Zr atom has 6 F as neighbours. HSE06-D3(BJ), rev-vdW-DF2 and above all RPBE put the prepared surface below the rebuilt one, which shifts their values wherever only one side is rebuilt. Its own record lists a doubt.", "r²SCAN+rVV10": 1.26, "rev-vdW-DF2": 0.6, "ωB97M-V": 1.26}]}]}